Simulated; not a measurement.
{"material": "Ir in Pd at 400 K", "family": "solutes at the grain boundaries of liners, plugs and other chip metals", "design": {"metal": "Pd", "solute": "Ir", "kelvin": 400}, "subject": "A solute's segregation to high-angle grain boundaries of a metal", "method": "The DFT code: r²SCAN with PAW at 420 eV and Gaussian smearing of 0.2 eV, extrapolated to none, with spin where the host is Co, and a starting spin on solutes that may keep one. One solute lies in a crystal of 96 to 128 atoms, or at one of three high-angle boundaries in a periodic bicrystal of 80 to 112. The learned potential PET-OMat (or PET-MAD, for Ti, and for O and F in Co, Mo and W) picks up to four sites at each, and DFT relaxes them. The boundaries' widths, the harmonic vibrations and the thermal expansion come from such a potential. White and Coghlan's isotherm combines the sites. Each energy is corrected, from DFT's stress, for the strain that the cell would release if the grain could swell or the boundary widen. The boundary's stiffness is the potential's.", "check_against_measurements": {"summary": "No usable free energy of one solute was found measured in any of these metals, so the checks are on others. On fourteen pairs in Cu, Ni, Al, Pt and Nb, the change between two solutes was 0.28 eV off, against 0.46 for predicting no change, and on ten in Fe it was 0.55 against 0.35, mostly since P and S were 1.1 and 0.7 eV too strong, with nearly every large change in the right direction. The measured values were about 0.6 of ours, so the error grows with the strength. Four pairs in hcp metals were checked, which is too few for a verdict. Ca and Y in Mg (−0.37 and −0.25 eV) were near the −0.32 and −0.27 that we derived from single boundaries' profiles (Mouhib 2024, whose own value from the peak is about −0.16, and Robson 2016). Co and Cr in Zr were too strong by 1.2 and 0.5 eV, against tracer diffusion's −0.07 and 0 (Corvalán Moya 2007), and the cause is unchecked. In an as-grown Ru film, which needn't be at equilibrium, one impurity that segregates in our calculation wasn't enriched at the boundaries (Wang and co-workers). Nothing checks the deepest site or the added volume, and the clean boundaries' energies, which the reports print, failed a check against hot metals, by threefold in W and Mo.", "properties": {"free energy of segregation to the boundaries": {"bar": "unchecked", "least_change_taken_as_resolved": "0.7 eV"}}, "failed": {"a clean boundary's energy": "an error in a change of 0.60 in the logarithm, against a bar of 0.30 and 0.50 for predicting no change"}}, "limits": "Three ordered boundaries stand for a polycrystal's. The sites fill independently, so solutes neither attract nor repel one another, beyond their own images 5 to 10 Å away. Whether the solute would dissolve or precipitate isn't tested. A site is set aside if the boundary rebuilds around it and stays so without the solute. In the small cell one grain can slide about 1 Å towards a solute. Such sites are kept, and their number is rough. A solute with no preference comes out near −0.05 eV, since the sites that are counted can make several monolayers. The boundaries in Ti, hcp Co and Au include twins or other boundaries of low energy, since some that are more general rebuild in the potential. r²SCAN in the DFT code gives hcp Co a fault of −75 mJ/m², against a measured 27 (Korner 1983), and magnetises Pd, which is held nonmagnetic here. The causes are unchecked. A solute with spin starts from one state in each cell, and no lower one is sought. In test cells of non-magnetic metals, of which only Cu's had a grain boundary, other starts lowered none by more than 0.13 eV, except Co in Au (0.7 eV). At the twist boundaries of Ti and hcp Co, the k-mesh lacks some of the cell's symmetry along its long axis, which the DFT code may warn of. The effect wasn't measured.", "values": [{"property": "volume that one dissolved atom adds", "value": -1.219, "unit": "Å³"}, {"property": "free energy of segregation to the boundaries", "value": -0.136, "unit": "eV"}, {"property": "segregation energy at the deepest site that was calculated", "value": -0.328, "unit": "eV"}], "free_energy_of_segregation_eV_by_kelvin": {"400": -0.136, "500": -0.131, "600": -0.128, "700": -0.127, "800": -0.128, "900": -0.129}, "report": "Pd is fcc here, with a = 3.908 Å and a bulk modulus of 184 GPa.\nIn the grain, Ir (in place of one Pd, 12 neighbours at 2.74 Å and the next at 3.92) changes the volume by -1.22 Å³, or -8% of one Pd atom's. The learned potential PET-OMat relaxed that cell, and r²SCAN's forces on it were too small to ask for a further step.\nThe energy to move one Ir from the grain to each site, without vibrations, so that a negative one attracts it. The learned potential PET-OMat picked and first relaxed these sites, and r²SCAN in the DFT code relaxed them further wherever its forces asked for that. A site's number names a place in that clean boundary, and is the same for every solute in this metal. Its count can take in other sites that are nearly alike.\n  Σ5(210) tilt, clean 0.96 J/m² at 0 K:\n    -0.33 eV, counted as 5.9 sites/nm² (in place of one Pd, 0.3 Å from site 1, 9 neighbours at 2.45–2.64 Å and the next at 3.49)\n    -0.25 eV, counted as 5.9 sites/nm² (in place of one Pd, 0.4 Å from site 2, 9 neighbours at 2.45–2.67 Å and the next at 3.38)\n    -0.03 eV, counted as 5.9 sites/nm² (interstitial, 9 neighbours at 2.44–2.69 Å and the next at 3.26)\n    +0.05 eV, counted as 17.6 sites/nm² (in place of one Pd, 0.0 Å from site 6, 12 neighbours at 2.63–2.87 Å and the next at 3.83)\n  Σ9(221) tilt, clean 0.80 J/m² at 0 K:\n    -0.10 eV, counted as 8.7 sites/nm² (in place of one Pd, 0.0 Å from site 1, with like sites only 2.76 Å apart, 10 neighbours at 2.52–2.76 Å and the next at 3.81)\n    +0.03 eV, counted as 8.7 sites/nm² (in place of one Pd, 0.1 Å from site 7, with like sites only 2.76 Å apart, 11 neighbours at 2.66–2.76 Å and the next at 3.86)\n    +0.03 eV, counted as 13.1 sites/nm² (in place of one Pd, 0.0 Å from site 9, with like sites only 2.75 Å apart, 12 neighbours at 2.70–2.81 Å and the next at 3.85)\n  Σ5(100) twist, clean 0.73 J/m² at 0 K:\n    -0.03 eV, counted as 26.2 sites/nm² (in place of one Pd, 0.0 Å from site 4, 12 neighbours at 2.71–2.77 Å and the next at 3.83)\n    -0.00 eV, counted as 21.0 sites/nm² (in place of one Pd, 0.1 Å from site 1, with like sites only 2.55 Å apart, 10 neighbours at 2.51–2.90 Å and the next at 3.63)\n    +0.48 eV, counted as 5.2 sites/nm² (in place of one Pd, 0.0 Å from site 2, 12 neighbours at 2.80–2.87 Å and the next at 3.89)\nTo the three boundaries together, at 400 K and a quarter of a monolayer, the free energy of segregation is -0.14 eV. It would be -0.16 without the vibrations and thermal expansion, which are the learned potential's, on the structures that it relaxed.", "cells": [{"cell": "clean grain", "k_mesh": [6, 6, 6], "energy_eV": -754458.8097940629, "stress_GPa": [[-0.1881, 0.0, 0.0], [0.0, -0.1881, -0.0], [0.0, -0.0, -0.1881]], "total_site_moment_bohr_magnetons": 0.0, "start_made_by": "the ideal lattice", "start_angstrom": {"symbols": ["Pd", "Pd", "Pd", "Pd", "Pd", "Pd", "Pd", "Pd", "Pd", "Pd", "Pd", "Pd", "Pd", "Pd", "Pd", "Pd", "Pd", "Pd", "Pd", "Pd", "Pd", "Pd", "Pd", "Pd", "Pd", "Pd", "Pd", "Pd", "Pd", "Pd", "Pd", "Pd", "Pd", "Pd", "Pd", "Pd", "Pd", "Pd", "Pd", "Pd", "Pd", "Pd", "Pd", "Pd", "Pd", "Pd", "Pd", "Pd", "Pd", "Pd", "Pd", "Pd", "Pd", "Pd", "Pd", "Pd", "Pd", "Pd", "Pd", "Pd", "Pd", "Pd", "Pd", "Pd", "Pd", "Pd", "Pd", "Pd", "Pd", "Pd", "Pd", "Pd", "Pd", "Pd", "Pd", "Pd", "Pd", "Pd", "Pd", "Pd", "Pd", "Pd", "Pd", "Pd", "Pd", "Pd", "Pd", "Pd", "Pd", "Pd", "Pd", "Pd", "Pd", "Pd", "Pd", "Pd", "Pd", "Pd", "Pd", "Pd", "Pd", "Pd", "Pd", "Pd", "Pd", "Pd", "Pd", "Pd"], "cell": [[11.7243, 0.0, 0.0], [0.0, 11.7243, 0.0], [0.0, 0.0, 11.7243]], "positions": [[0.0, 0.0, 0.0], [0.0, 1.95405, 1.95405], [1.95405, 0.0, 1.95405], [1.95405, 1.95405, 0.0], [0.0, 0.0, 3.9081], [0.0, 1.95405, 5.86215], [1.95405, 0.0, 5.86215], [1.95405, 1.95405, 3.9081], [0.0, 0.0, 7.8162], [0.0, 1.95405, 9.77025], [1.95405, 0.0, 9.77025], [1.95405, 1.95405, 7.8162], [0.0, 3.9081, 0.0], [0.0, 5.86215, 1.95405], [1.95405, 3.9081, 1.95405], [1.95405, 5.86215, 0.0], [0.0, 3.9081, 3.9081], [0.0, 5.86215, 5.86215], [1.95405, 3.9081, 5.86215], [1.95405, 5.86215, 3.9081], [0.0, 3.9081, 7.8162], [0.0, 5.86215, 9.77025], [1.95405, 3.9081, 9.77025], [1.95405, 5.86215, 7.8162], [0.0, 7.8162, 0.0], [0.0, 9.77025, 1.95405], [1.95405, 7.8162, 1.95405], [1.95405, 9.77025, 0.0], [0.0, 7.8162, 3.9081], [0.0, 9.77025, 5.86215], [1.95405, 7.8162, 5.86215], [1.95405, 9.77025, 3.9081], [0.0, 7.8162, 7.8162], [0.0, 9.77025, 9.77025], [1.95405, 7.8162, 9.77025], [1.95405, 9.77025, 7.8162], [3.9081, 0.0, 0.0], [3.9081, 1.95405, 1.95405], [5.86215, 0.0, 1.95405], [5.86215, 1.95405, 0.0], [3.9081, 0.0, 3.9081], [3.9081, 1.95405, 5.86215], [5.86215, 0.0, 5.86215], [5.86215, 1.95405, 3.9081], [3.9081, 0.0, 7.8162], [3.9081, 1.95405, 9.77025], [5.86215, 0.0, 9.77025], [5.86215, 1.95405, 7.8162], [3.9081, 3.9081, 0.0], [3.9081, 5.86215, 1.95405], [5.86215, 3.9081, 1.95405], [5.86215, 5.86215, 0.0], [3.9081, 3.9081, 3.9081], [3.9081, 5.86215, 5.86215], [5.86215, 3.9081, 5.86215], [5.86215, 5.86215, 3.9081], [3.9081, 3.9081, 7.8162], [3.9081, 5.86215, 9.77025], [5.86215, 3.9081, 9.77025], [5.86215, 5.86215, 7.8162], [3.9081, 7.8162, 0.0], [3.9081, 9.77025, 1.95405], [5.86215, 7.8162, 1.95405], [5.86215, 9.77025, 0.0], [3.9081, 7.8162, 3.9081], [3.9081, 9.77025, 5.86215], [5.86215, 7.8162, 5.86215], [5.86215, 9.77025, 3.9081], [3.9081, 7.8162, 7.8162], [3.9081, 9.77025, 9.77025], [5.86215, 7.8162, 9.77025], [5.86215, 9.77025, 7.8162], [7.8162, 0.0, 0.0], [7.8162, 1.95405, 1.95405], [9.77025, 0.0, 1.95405], [9.77025, 1.95405, 0.0], [7.8162, 0.0, 3.9081], [7.8162, 1.95405, 5.86215], [9.77025, 0.0, 5.86215], [9.77025, 1.95405, 3.9081], [7.8162, 0.0, 7.8162], [7.8162, 1.95405, 9.77025], [9.77025, 0.0, 9.77025], [9.77025, 1.95405, 7.8162], [7.8162, 3.9081, 0.0], [7.8162, 5.86215, 1.95405], [9.77025, 3.9081, 1.95405], [9.77025, 5.86215, 0.0], [7.8162, 3.9081, 3.9081], [7.8162, 5.86215, 5.86215], [9.77025, 3.9081, 5.86215], [9.77025, 5.86215, 3.9081], [7.8162, 3.9081, 7.8162], [7.8162, 5.86215, 9.77025], [9.77025, 3.9081, 9.77025], [9.77025, 5.86215, 7.8162], [7.8162, 7.8162, 0.0], [7.8162, 9.77025, 1.95405], [9.77025, 7.8162, 1.95405], [9.77025, 9.77025, 0.0], [7.8162, 7.8162, 3.9081], [7.8162, 9.77025, 5.86215], [9.77025, 7.8162, 5.86215], [9.77025, 9.77025, 3.9081], [7.8162, 7.8162, 7.8162], [7.8162, 9.77025, 9.77025], [9.77025, 7.8162, 9.77025], [9.77025, 9.77025, 7.8162]]}, "relaxed_by_dft_angstrom": {"symbols": ["Pd", "Pd", "Pd", "Pd", "Pd", "Pd", "Pd", "Pd", "Pd", "Pd", "Pd", "Pd", "Pd", "Pd", "Pd", "Pd", "Pd", "Pd", "Pd", "Pd", "Pd", "Pd", "Pd", "Pd", "Pd", "Pd", "Pd", "Pd", "Pd", "Pd", "Pd", "Pd", "Pd", "Pd", "Pd", "Pd", "Pd", "Pd", "Pd", "Pd", "Pd", "Pd", "Pd", "Pd", "Pd", "Pd", "Pd", "Pd", "Pd", "Pd", "Pd", "Pd", "Pd", "Pd", "Pd", "Pd", "Pd", "Pd", "Pd", "Pd", "Pd", "Pd", "Pd", "Pd", "Pd", "Pd", "Pd", "Pd", "Pd", "Pd", "Pd", "Pd", "Pd", "Pd", "Pd", "Pd", "Pd", "Pd", "Pd", "Pd", "Pd", "Pd", "Pd", "Pd", "Pd", "Pd", "Pd", "Pd", "Pd", "Pd", "Pd", "Pd", "Pd", "Pd", "Pd", "Pd", "Pd", "Pd", "Pd", "Pd", "Pd", "Pd", "Pd", "Pd", "Pd", "Pd", "Pd", "Pd"], "cell": [[11.7243, 0.0, 0.0], [0.0, 11.7243, 0.0], [0.0, 0.0, 11.7243]], "positions": [[0.0, 0.0, 0.0], [0.0, 1.95405, 1.95405], [1.95405, 0.0, 1.95405], [1.95405, 1.95405, 0.0], [0.0, 0.0, 3.9081], [0.0, 1.95405, 5.86215], [1.95405, 0.0, 5.86215], [1.95405, 1.95405, 3.9081], [0.0, 0.0, 7.8162], [0.0, 1.95405, 9.77025], [1.95405, 0.0, 9.77025], [1.95405, 1.95405, 7.8162], [0.0, 3.9081, 0.0], [0.0, 5.86215, 1.95405], [1.95405, 3.9081, 1.95405], [1.95405, 5.86215, 0.0], [0.0, 3.9081, 3.9081], [0.0, 5.86215, 5.86215], [1.95405, 3.9081, 5.86215], [1.95405, 5.86215, 3.9081], [0.0, 3.9081, 7.8162], [0.0, 5.86215, 9.77025], [1.95405, 3.9081, 9.77025], [1.95405, 5.86215, 7.8162], [0.0, 7.8162, 0.0], [0.0, 9.77025, 1.95405], [1.95405, 7.8162, 1.95405], [1.95405, 9.77025, 0.0], [0.0, 7.8162, 3.9081], [0.0, 9.77025, 5.86215], [1.95405, 7.8162, 5.86215], [1.95405, 9.77025, 3.9081], [0.0, 7.8162, 7.8162], [0.0, 9.77025, 9.77025], [1.95405, 7.8162, 9.77025], [1.95405, 9.77025, 7.8162], [3.9081, 0.0, 0.0], [3.9081, 1.95405, 1.95405], [5.86215, 0.0, 1.95405], [5.86215, 1.95405, 0.0], [3.9081, 0.0, 3.9081], [3.9081, 1.95405, 5.86215], [5.86215, 0.0, 5.86215], [5.86215, 1.95405, 3.9081], [3.9081, 0.0, 7.8162], [3.9081, 1.95405, 9.77025], [5.86215, 0.0, 9.77025], [5.86215, 1.95405, 7.8162], [3.9081, 3.9081, 0.0], [3.9081, 5.86215, 1.95405], [5.86215, 3.9081, 1.95405], [5.86215, 5.86215, 0.0], [3.9081, 3.9081, 3.9081], [3.9081, 5.86215, 5.86215], [5.86215, 3.9081, 5.86215], [5.86215, 5.86215, 3.9081], [3.9081, 3.9081, 7.8162], [3.9081, 5.86215, 9.77025], [5.86215, 3.9081, 9.77025], [5.86215, 5.86215, 7.8162], [3.9081, 7.8162, 0.0], [3.9081, 9.77025, 1.95405], [5.86215, 7.8162, 1.95405], [5.86215, 9.77025, 0.0], [3.9081, 7.8162, 3.9081], [3.9081, 9.77025, 5.86215], [5.86215, 7.8162, 5.86215], [5.86215, 9.77025, 3.9081], [3.9081, 7.8162, 7.8162], [3.9081, 9.77025, 9.77025], [5.86215, 7.8162, 9.77025], [5.86215, 9.77025, 7.8162], [7.8162, 0.0, 0.0], [7.8162, 1.95405, 1.95405], [9.77025, 0.0, 1.95405], [9.77025, 1.95405, 0.0], [7.8162, 0.0, 3.9081], [7.8162, 1.95405, 5.86215], [9.77025, 0.0, 5.86215], [9.77025, 1.95405, 3.9081], [7.8162, 0.0, 7.8162], [7.8162, 1.95405, 9.77025], [9.77025, 0.0, 9.77025], [9.77025, 1.95405, 7.8162], [7.8162, 3.9081, 0.0], [7.8162, 5.86215, 1.95405], [9.77025, 3.9081, 1.95405], [9.77025, 5.86215, 0.0], [7.8162, 3.9081, 3.9081], [7.8162, 5.86215, 5.86215], [9.77025, 3.9081, 5.86215], [9.77025, 5.86215, 3.9081], [7.8162, 3.9081, 7.8162], [7.8162, 5.86215, 9.77025], [9.77025, 3.9081, 9.77025], [9.77025, 5.86215, 7.8162], [7.8162, 7.8162, 0.0], [7.8162, 9.77025, 1.95405], [9.77025, 7.8162, 1.95405], [9.77025, 9.77025, 0.0], [7.8162, 7.8162, 3.9081], [7.8162, 9.77025, 5.86215], [9.77025, 7.8162, 5.86215], [9.77025, 9.77025, 3.9081], [7.8162, 7.8162, 7.8162], [7.8162, 9.77025, 9.77025], [9.77025, 7.8162, 9.77025], [9.77025, 9.77025, 7.8162]]}}, {"cell": "grain with one Ir", "site": "in place of one Pd, 12 neighbours at 2.74 Å and the next at 3.92", "energy_from_the_grain_eV": 0.0, "k_mesh": [6, 6, 6], "energy_eV": -759421.3870772406, "stress_GPa": [[-0.0486, 0.0, -0.0], [0.0, -0.0486, -0.0], [-0.0, -0.0, -0.0486]], "total_site_moment_bohr_magnetons": 0.0, "start_made_by": "relaxation in the learned potential PET-OMat", "start_angstrom": {"symbols": ["Ir", "Pd", "Pd", "Pd", "Pd", "Pd", "Pd", "Pd", "Pd", "Pd", "Pd", "Pd", "Pd", "Pd", "Pd", "Pd", "Pd", "Pd", "Pd", "Pd", "Pd", "Pd", "Pd", "Pd", "Pd", "Pd", "Pd", "Pd", "Pd", "Pd", "Pd", "Pd", "Pd", "Pd", "Pd", "Pd", "Pd", "Pd", "Pd", "Pd", "Pd", "Pd", "Pd", "Pd", "Pd", "Pd", "Pd", "Pd", "Pd", "Pd", "Pd", "Pd", "Pd", "Pd", "Pd", "Pd", "Pd", "Pd", "Pd", "Pd", "Pd", "Pd", "Pd", "Pd", "Pd", "Pd", "Pd", "Pd", "Pd", "Pd", "Pd", "Pd", "Pd", "Pd", "Pd", "Pd", "Pd", "Pd", "Pd", "Pd", "Pd", "Pd", "Pd", "Pd", "Pd", "Pd", "Pd", "Pd", "Pd", "Pd", "Pd", "Pd", "Pd", "Pd", "Pd", "Pd", "Pd", "Pd", "Pd", "Pd", "Pd", "Pd", "Pd", "Pd", "Pd", "Pd", "Pd", "Pd"], "cell": [[11.7243, 0.0, 0.0], [0.0, 11.7243, 0.0], [0.0, 0.0, 11.7243]], "positions": [[0.001141, 0.002503, 0.005775], [0.001141, 1.937188, 1.94046], [1.935826, 0.002503, 1.94046], [1.935826, 1.937188, 0.005775], [0.001141, 0.002503, 3.923688], [0.001141, 1.958124, 5.867925], [1.956762, 0.002503, 5.867925], [1.953544, 1.954906, 3.911802], [0.001141, 0.002503, 7.812162], [0.001141, 1.937188, 9.795391], [1.935826, 0.002503, 9.795391], [1.953544, 1.954906, 7.824048], [0.001141, 3.920416, 0.005775], [0.001141, 5.864653, 1.961395], [1.953544, 3.90853, 1.958178], [1.956762, 5.864653, 0.005775], [0.001141, 3.899926, 3.903197], [0.001141, 5.864653, 5.867925], [1.952055, 3.910351, 5.867925], [1.952055, 5.864653, 3.913623], [0.001141, 3.899926, 7.832653], [0.001141, 5.864653, 9.774455], [1.953544, 3.90853, 9.777672], [1.952055, 5.864653, 7.822227], [0.001141, 7.80889, 0.005775], [0.001141, 9.792119, 1.94046], [1.953544, 7.820776, 1.958178], [1.935826, 9.792119, 0.005775], [0.001141, 7.829381, 3.903197], [0.001141, 9.771183, 5.867925], [1.952055, 7.818955, 5.867925], [1.953544, 9.7744, 3.911802], [0.001141, 7.829381, 7.832653], [0.001141, 9.792119, 9.795391], [1.953544, 7.820776, 9.777672], [1.953544, 9.7744, 7.824048], [3.919054, 0.002503, 0.005775], [3.907169, 1.954906, 1.958178], [5.863291, 0.002503, 1.961395], [5.863291, 1.958124, 0.005775], [3.898564, 0.002503, 3.903197], [3.908989, 1.953417, 5.867925], [5.863291, 0.002503, 5.867925], [5.863291, 1.953417, 3.913623], [3.898564, 0.002503, 7.832653], [3.907169, 1.954906, 9.777672], [5.863291, 0.002503, 9.774455], [5.863291, 1.953417, 7.822227], [3.898564, 3.899926, 0.005775], [3.908989, 5.864653, 1.956689], [5.863291, 3.910351, 1.956689], [5.863291, 5.864653, 0.005775], [3.907957, 3.909318, 3.91259], [3.907727, 5.864653, 5.867925], [5.863291, 3.909089, 5.867925], [5.863291, 5.864653, 3.912361], [3.907957, 3.909318, 7.82326], [3.908989, 5.864653, 9.779161], [5.863291, 3.910351, 9.779161], [5.863291, 5.864653, 7.82349], [3.898564, 7.829381, 0.005775], [3.907169, 9.7744, 1.958178], [5.863291, 7.818955, 1.956689], [5.863291, 9.771183, 0.005775], [3.907957, 7.819988, 3.91259], [3.908989, 9.775889, 5.867925], [5.863291, 7.820218, 5.867925], [5.863291, 9.775889, 3.913623], [3.907957, 7.819988, 7.82326], [3.907169, 9.7744, 9.777672], [5.863291, 7.818955, 9.779161], [5.863291, 9.775889, 7.822227], [7.807528, 0.002503, 0.005775], [7.819414, 1.954906, 1.958178], [9.790757, 0.002503, 1.94046], [9.790757, 1.937188, 0.005775], [7.828019, 0.002503, 3.903197], [7.817594, 1.953417, 5.867925], [9.769821, 0.002503, 5.867925], [9.773038, 1.954906, 3.911802], [7.828019, 0.002503, 7.832653], [7.819414, 1.954906, 9.777672], [9.790757, 0.002503, 9.795391], [9.773038, 1.954906, 7.824048], [7.828019, 3.899926, 0.005775], [7.817594, 5.864653, 1.956689], [9.773038, 3.90853, 1.958178], [9.769821, 5.864653, 0.005775], [7.818626, 3.909318, 3.91259], [7.818856, 5.864653, 5.867925], [9.774527, 3.910351, 5.867925], [9.774527, 5.864653, 3.913623], [7.818626, 3.909318, 7.82326], [7.817594, 5.864653, 9.779161], [9.773038, 3.90853, 9.777672], [9.774527, 5.864653, 7.822227], [7.828019, 7.829381, 0.005775], [7.819414, 9.7744, 1.958178], [9.773038, 7.820776, 1.958178], [9.790757, 9.792119, 0.005775], [7.818626, 7.819988, 3.91259], [7.817594, 9.775889, 5.867925], [9.774527, 7.818955, 5.867925], [9.773038, 9.7744, 3.911802], [7.818626, 7.819988, 7.82326], [7.819414, 9.7744, 9.777672], [9.773038, 7.820776, 9.777672], [9.773038, 9.7744, 7.824048]]}, "relaxed_by_dft_angstrom": {"symbols": ["Ir", "Pd", "Pd", "Pd", "Pd", "Pd", "Pd", "Pd", "Pd", "Pd", "Pd", "Pd", "Pd", "Pd", "Pd", "Pd", "Pd", "Pd", "Pd", "Pd", "Pd", "Pd", "Pd", "Pd", "Pd", "Pd", "Pd", "Pd", "Pd", "Pd", "Pd", "Pd", "Pd", "Pd", "Pd", "Pd", "Pd", "Pd", "Pd", "Pd", "Pd", "Pd", "Pd", "Pd", "Pd", "Pd", "Pd", "Pd", "Pd", "Pd", "Pd", "Pd", "Pd", "Pd", "Pd", "Pd", "Pd", "Pd", "Pd", "Pd", "Pd", "Pd", "Pd", "Pd", "Pd", "Pd", "Pd", "Pd", "Pd", "Pd", "Pd", "Pd", "Pd", "Pd", "Pd", "Pd", "Pd", "Pd", "Pd", "Pd", "Pd", "Pd", "Pd", "Pd", "Pd", "Pd", "Pd", "Pd", "Pd", "Pd", "Pd", "Pd", "Pd", "Pd", "Pd", "Pd", "Pd", "Pd", "Pd", "Pd", "Pd", "Pd", "Pd", "Pd", "Pd", "Pd", "Pd", "Pd"], "cell": [[11.7243, 0.0, 0.0], [0.0, 11.7243, 0.0], [0.0, 0.0, 11.7243]], "positions": [[0.001141, 0.002503, 0.005775], [0.001141, 1.937188, 1.94046], [1.935826, 0.002503, 1.94046], [1.935826, 1.937188, 0.005775], [0.001141, 0.002503, 3.923688], [0.001141, 1.958123, 5.867925], [1.956762, 0.002503, 5.867925], [1.953544, 1.954906, 3.911802], [0.001141, 0.002503, 7.812162], [0.001141, 1.937188, 9.795391], [1.935826, 0.002503, 9.795391], [1.953544, 1.954906, 7.824048], [0.001141, 3.920416, 0.005775], [0.001141, 5.864653, 1.961395], [1.953544, 3.90853, 1.958178], [1.956762, 5.864653, 0.005775], [0.001141, 3.899925, 3.903197], [0.001141, 5.864653, 5.867925], [1.952055, 3.910351, 5.867925], [1.952055, 5.864653, 3.913623], [0.001141, 3.899925, 7.832653], [0.001141, 5.864653, 9.774455], [1.953544, 3.90853, 9.777672], [1.952055, 5.864653, 7.822227], [0.001141, 7.80889, 0.005775], [0.001141, 9.792119, 1.94046], [1.953544, 7.820776, 1.958178], [1.935826, 9.792119, 0.005775], [0.001141, 7.829381, 3.903197], [0.001141, 9.771183, 5.867925], [1.952055, 7.818955, 5.867925], [1.953544, 9.7744, 3.911802], [0.001141, 7.829381, 7.832653], [0.001141, 9.792119, 9.795391], [1.953544, 7.820776, 9.777672], [1.953544, 9.7744, 7.824048], [3.919054, 0.002503, 0.005775], [3.907168, 1.954906, 1.958178], [5.863291, 0.002503, 1.961395], [5.863291, 1.958123, 0.005775], [3.898564, 0.002503, 3.903197], [3.908989, 1.953417, 5.867925], [5.863291, 0.002503, 5.867925], [5.863291, 1.953417, 3.913623], [3.898564, 0.002503, 7.832653], [3.907168, 1.954906, 9.777672], [5.863291, 0.002503, 9.774455], [5.863291, 1.953417, 7.822227], [3.898564, 3.899925, 0.005775], [3.908989, 5.864653, 1.956689], [5.863291, 3.910351, 1.956689], [5.863291, 5.864653, 0.005775], [3.907956, 3.909318, 3.91259], [3.907727, 5.864653, 5.867925], [5.863291, 3.909089, 5.867925], [5.863291, 5.864653, 3.912361], [3.907956, 3.909318, 7.82326], [3.908989, 5.864653, 9.779161], [5.863291, 3.910351, 9.779161], [5.863291, 5.864653, 7.82349], [3.898564, 7.829381, 0.005775], [3.907168, 9.7744, 1.958178], [5.863291, 7.818955, 1.956689], [5.863291, 9.771183, 0.005775], [3.907956, 7.819988, 3.91259], [3.908989, 9.775889, 5.867925], [5.863291, 7.820218, 5.867925], [5.863291, 9.775889, 3.913623], [3.907956, 7.819988, 7.82326], [3.907168, 9.7744, 9.777672], [5.863291, 7.818955, 9.779161], [5.863291, 9.775889, 7.822227], [7.807528, 0.002503, 0.005775], [7.819414, 1.954906, 1.958178], [9.790757, 0.002503, 1.94046], [9.790757, 1.937188, 0.005775], [7.828019, 0.002503, 3.903197], [7.817593, 1.953417, 5.867925], [9.769821, 0.002503, 5.867925], [9.773038, 1.954906, 3.911802], [7.828019, 0.002503, 7.832653], [7.819414, 1.954906, 9.777672], [9.790757, 0.002503, 9.795391], [9.773038, 1.954906, 7.824048], [7.828019, 3.899925, 0.005775], [7.817593, 5.864653, 1.956689], [9.773038, 3.90853, 1.958178], [9.769821, 5.864653, 0.005775], [7.818626, 3.909318, 3.91259], [7.818856, 5.864653, 5.867925], [9.774527, 3.910351, 5.867925], [9.774527, 5.864653, 3.913623], [7.818626, 3.909318, 7.82326], [7.817593, 5.864653, 9.779161], [9.773038, 3.90853, 9.777672], [9.774527, 5.864653, 7.822227], [7.828019, 7.829381, 0.005775], [7.819414, 9.7744, 1.958178], [9.773038, 7.820776, 1.958178], [9.790757, 9.792119, 0.005775], [7.818626, 7.819988, 3.91259], [7.817593, 9.775889, 5.867925], [9.774527, 7.818955, 5.867925], [9.773038, 9.7744, 3.911802], [7.818626, 7.819988, 7.82326], [7.819414, 9.7744, 9.777672], [9.773038, 7.820776, 9.777672], [9.773038, 9.7744, 7.824048]]}}, {"cell": "clean Σ5(210) tilt boundary", "k_mesh": [4, 4, 2], "energy_eV": -614736.0621304845, "stress_GPa": [[2.4553, -0.009, 0.0613], [-0.009, 2.2455, 0.0176], [0.0613, 0.0176, -0.5007]], "total_site_moment_bohr_magnetons": 0.0, "start_made_by": "relaxation in the learned potential PET-OMat", "start_angstrom": {"symbols": ["Pd", "Pd", "Pd", "Pd", "Pd", "Pd", "Pd", "Pd", "Pd", "Pd", "Pd", "Pd", "Pd", "Pd", "Pd", "Pd", "Pd", "Pd", "Pd", "Pd", "Pd", "Pd", "Pd", "Pd", "Pd", "Pd", "Pd", "Pd", "Pd", "Pd", "Pd", "Pd", "Pd", "Pd", "Pd", "Pd", "Pd", "Pd", "Pd", "Pd", "Pd", "Pd", "Pd", "Pd", "Pd", "Pd", "Pd", "Pd", "Pd", "Pd", "Pd", "Pd", "Pd", "Pd", "Pd", "Pd", "Pd", "Pd", "Pd", "Pd", "Pd", "Pd", "Pd", "Pd", "Pd", "Pd", "Pd", "Pd", "Pd", "Pd", "Pd", "Pd", "Pd", "Pd", "Pd", "Pd", "Pd", "Pd", "Pd", "Pd", "Pd", "Pd", "Pd", "Pd", "Pd", "Pd", "Pd", "Pd"], "cell": [[7.8162, 0.0, 0.0], [0.0, 8.738777, 0.0], [-1.921483, 1.092347, 19.982565]], "positions": [[0.003328, 1.117722, 15.437052], [1.962753, 2.862383, 16.657819], [0.008077, 4.580934, 17.268816], [0.009167, 1.916829, 18.228467], [1.964155, 3.718393, 19.146506], [5.872721, 1.090583, 19.993841], [1.932519, 1.739813, 0.858611], [3.887507, 3.541377, 1.77665], [3.888597, 0.877273, 2.736301], [1.933921, 2.595823, 3.347298], [1.939297, 8.709873, 4.568064], [1.952086, 2.765202, 14.203869], [3.906492, 4.481781, 13.620165], [-0.002989, 1.815455, 12.638717], [1.949822, 3.610019, 11.7161], [1.949211, 0.979267, 10.899016], [-0.005713, 2.729103, 10.002558], [1.947464, 4.47894, 9.1061], [1.946852, 1.848188, 8.289016], [3.899663, 3.642751, 7.3664], [-0.009818, 0.976425, 6.384951], [1.944588, 2.693004, 5.801248], [1.957378, 5.48711, 15.437052], [3.916803, 7.231772, 16.657819], [1.962127, 8.950322, 17.268816], [1.963217, 6.286218, 18.228467], [3.918205, 8.087782, 19.146506], [0.010571, 5.459971, 19.993841], [3.886569, 6.109202, 0.858611], [5.841557, 7.910766, 1.77665], [5.842647, 5.246661, 2.736301], [3.887971, 6.965212, 3.347298], [3.893347, 4.340485, 4.568064], [3.906136, 7.134591, 14.203869], [5.860542, 8.85117, 13.620165], [1.951061, 6.184844, 12.638717], [3.903872, 7.979407, 11.7161], [3.903261, 5.348656, 10.899016], [1.948337, 7.098492, 10.002558], [3.901514, 8.848328, 9.1061], [3.900902, 6.217576, 8.289016], [5.853713, 8.01214, 7.3664], [1.944232, 5.345814, 6.384951], [3.898638, 7.062393, 5.801248], [3.911428, 1.117722, 15.437052], [5.870853, 2.862383, 16.657819], [3.916177, 4.580934, 17.268816], [3.917267, 1.916829, 18.228467], [5.872255, 3.718393, 19.146506], [1.964621, 1.090583, 19.993841], [5.840619, 1.739813, 0.858611], [-0.020593, 3.541377, 1.77665], [-0.019503, 0.877273, 2.736301], [5.842021, 2.595823, 3.347298], [5.847397, 8.709873, 4.568064], [5.860186, 2.765202, 14.203869], [-0.001608, 4.481781, 13.620165], [3.905111, 1.815455, 12.638717], [5.857922, 3.610019, 11.7161], [5.857311, 0.979267, 10.899016], [3.902387, 2.729103, 10.002558], [5.855564, 4.47894, 9.1061], [5.854952, 1.848188, 8.289016], [-0.008437, 3.642751, 7.3664], [3.898282, 0.976425, 6.384951], [5.852688, 2.693004, 5.801248], [5.865478, 5.48711, 15.437052], [0.008703, 7.231772, 16.657819], [5.870227, 8.950322, 17.268816], [5.871317, 6.286218, 18.228467], [0.010105, 8.087782, 19.146506], [3.918671, 5.459971, 19.993841], [-0.021531, 6.109202, 0.858611], [1.933457, 7.910766, 1.77665], [1.934547, 5.246661, 2.736301], [-0.020129, 6.965212, 3.347298], [-0.014753, 4.340485, 4.568064], [-0.001964, 7.134591, 14.203869], [1.952442, 8.85117, 13.620165], [5.859161, 6.184844, 12.638717], [-0.004228, 7.979407, 11.7161], [-0.004839, 5.348656, 10.899016], [5.856437, 7.098492, 10.002558], [-0.006586, 8.848328, 9.1061], [-0.007198, 6.217576, 8.289016], [1.945613, 8.01214, 7.3664], [5.852332, 5.345814, 6.384951], [-0.009462, 7.062393, 5.801248]]}, "relaxed_by_dft_angstrom": {"symbols": ["Pd", "Pd", "Pd", "Pd", "Pd", "Pd", "Pd", "Pd", "Pd", "Pd", "Pd", "Pd", "Pd", "Pd", "Pd", "Pd", "Pd", "Pd", "Pd", "Pd", "Pd", "Pd", "Pd", "Pd", "Pd", "Pd", "Pd", "Pd", "Pd", "Pd", "Pd", "Pd", "Pd", "Pd", "Pd", "Pd", "Pd", "Pd", "Pd", "Pd", "Pd", "Pd", "Pd", "Pd", "Pd", "Pd", "Pd", "Pd", "Pd", "Pd", "Pd", "Pd", "Pd", "Pd", "Pd", "Pd", "Pd", "Pd", "Pd", "Pd", "Pd", "Pd", "Pd", "Pd", "Pd", "Pd", "Pd", "Pd", "Pd", "Pd", "Pd", "Pd", "Pd", "Pd", "Pd", "Pd", "Pd", "Pd", "Pd", "Pd", "Pd", "Pd", "Pd", "Pd", "Pd", "Pd", "Pd", "Pd"], "cell": [[7.8162, 0.0, 0.0], [0.0, 8.738777, 0.0], [-1.921483, 1.092347, 19.982565]], "positions": [[0.003328, 1.117722, 15.437052], [1.962753, 2.862383, 16.657819], [0.008077, 4.580934, 17.268816], [0.009167, 1.916829, 18.228467], [1.964155, 3.718393, 19.146506], [5.872721, 1.090583, 19.993841], [1.932519, 1.739813, 0.858611], [3.887507, 3.541377, 1.77665], [3.888597, 0.877273, 2.736301], [1.933921, 2.595823, 3.347298], [1.939297, 8.709873, 4.568064], [1.952086, 2.765202, 14.203869], [3.906492, 4.481781, 13.620165], [-0.002989, 1.815455, 12.638717], [1.949822, 3.610019, 11.7161], [1.949211, 0.979267, 10.899016], [-0.005713, 2.729103, 10.002558], [1.947464, 4.47894, 9.1061], [1.946852, 1.848188, 8.289016], [3.899663, 3.642751, 7.3664], [-0.009818, 0.976425, 6.384951], [1.944588, 2.693004, 5.801248], [1.957378, 5.48711, 15.437052], [3.916803, 7.231772, 16.657819], [1.962127, 8.950322, 17.268816], [1.963217, 6.286218, 18.228467], [3.918205, 8.087782, 19.146506], [0.010571, 5.459971, 19.993841], [3.886569, 6.109202, 0.858611], [5.841557, 7.910766, 1.77665], [5.842647, 5.246661, 2.736301], [3.887971, 6.965212, 3.347298], [3.893347, 4.340485, 4.568064], [3.906136, 7.134591, 14.203869], [5.860542, 8.85117, 13.620165], [1.951061, 6.184844, 12.638717], [3.903872, 7.979407, 11.7161], [3.903261, 5.348656, 10.899016], [1.948337, 7.098492, 10.002558], [3.901514, 8.848328, 9.1061], [3.900902, 6.217576, 8.289016], [5.853713, 8.01214, 7.3664], [1.944232, 5.345814, 6.384951], [3.898638, 7.062393, 5.801248], [3.911428, 1.117722, 15.437052], [5.870853, 2.862383, 16.657819], [3.916177, 4.580934, 17.268816], [3.917267, 1.916829, 18.228467], [5.872255, 3.718393, 19.146506], [1.964621, 1.090583, 19.993841], [5.840619, 1.739813, 0.858611], [-0.020593, 3.541377, 1.77665], [-0.019503, 0.877273, 2.736301], [5.842021, 2.595823, 3.347298], [5.847397, 8.709873, 4.568064], [5.860186, 2.765202, 14.203869], [-0.001608, 4.481781, 13.620165], [3.905111, 1.815455, 12.638717], [5.857922, 3.610019, 11.7161], [5.857311, 0.979267, 10.899016], [3.902387, 2.729103, 10.002558], [5.855564, 4.47894, 9.1061], [5.854952, 1.848188, 8.289016], [-0.008437, 3.642751, 7.3664], [3.898282, 0.976425, 6.384951], [5.852688, 2.693004, 5.801248], [5.865478, 5.48711, 15.437052], [0.008703, 7.231772, 16.657819], [5.870227, 8.950322, 17.268816], [5.871317, 6.286218, 18.228467], [0.010105, 8.087782, 19.146506], [3.918671, 5.459971, 19.993841], [-0.021531, 6.109202, 0.858611], [1.933457, 7.910766, 1.77665], [1.934547, 5.246661, 2.736301], [-0.020129, 6.965212, 3.347298], [-0.014753, 4.340485, 4.568064], [-0.001964, 7.134591, 14.203869], [1.952442, 8.85117, 13.620165], [5.859161, 6.184844, 12.638717], [-0.004228, 7.979407, 11.7161], [-0.004839, 5.348656, 10.899016], [5.856437, 7.098492, 10.002558], [-0.006586, 8.848328, 9.1061], [-0.007198, 6.217576, 8.289016], [1.945613, 8.01214, 7.3664], [5.852332, 5.345814, 6.384951], [-0.009462, 7.062393, 5.801248]]}}, {"cell": "Σ5(210) tilt boundary with one Ir", "site": "in place of one Pd, 0.3 Å from site 1, 9 neighbours at 2.45–2.64 Å and the next at 3.49", "energy_from_the_grain_eV": -0.328, "k_mesh": [4, 4, 2], "energy_eV": -619698.9607595039, "stress_GPa": [[2.4549, 0.0008, 0.0632], [0.0008, 2.0831, -0.1534], [0.0632, -0.1534, 0.0817]], "total_site_moment_bohr_magnetons": 0.0, "start_made_by": "relaxation in the learned potential PET-OMat", "start_angstrom": {"symbols": ["Pd", "Pd", "Pd", "Pd", "Pd", "Pd", "Pd", "Pd", "Pd", "Pd", "Pd", "Pd", "Pd", "Pd", "Pd", "Pd", "Pd", "Pd", "Pd", "Pd", "Pd", "Pd", "Pd", "Pd", "Pd", "Pd", "Pd", "Pd", "Pd", "Pd", "Pd", "Pd", "Pd", "Pd", "Pd", "Pd", "Pd", "Pd", "Pd", "Pd", "Pd", "Pd", "Pd", "Ir", "Pd", "Pd", "Pd", "Pd", "Pd", "Pd", "Pd", "Pd", "Pd", "Pd", "Pd", "Pd", "Pd", "Pd", "Pd", "Pd", "Pd", "Pd", "Pd", "Pd", "Pd", "Pd", "Pd", "Pd", "Pd", "Pd", "Pd", "Pd", "Pd", "Pd", "Pd", "Pd", "Pd", "Pd", "Pd", "Pd", "Pd", "Pd", "Pd", "Pd", "Pd", "Pd", "Pd", "Pd"], "cell": [[7.8162, 0.0, 0.0], [0.0, 8.738777, 0.0], [-1.921483, 1.092347, 19.982565]], "positions": [[0.002103, 1.119612, 15.437395], [1.963623, 2.708356, 16.660653], [0.010504, 4.4252, 17.264522], [0.00997, 1.747973, 18.239376], [1.966479, 3.545767, 19.151672], [5.875813, 0.909967, 20.018283], [1.937126, 1.551, 0.874185], [3.889587, 3.331541, 1.778406], [3.890909, 0.676901, 2.738719], [1.928946, 2.390606, 3.380391], [1.972412, 8.609316, 4.584992], [1.948605, 2.917783, 14.207865], [3.904857, 4.63464, 13.599012], [-0.00508, 1.975546, 12.641746], [1.95038, 3.772397, 11.706762], [1.947068, 1.139345, 10.91086], [-0.00751, 2.897882, 9.994374], [1.948825, 4.646262, 9.064235], [1.924175, 2.002943, 8.302943], [3.898262, 3.763046, 7.352417], [-0.011747, 1.095389, 6.351013], [1.893072, 2.841452, 5.818533], [1.957756, 5.489134, 15.445328], [3.91849, 7.079952, 16.688272], [1.963738, 8.794093, 17.263115], [1.964315, 6.126776, 18.260403], [3.913244, 7.919437, 19.183766], [0.017852, 5.285979, 20.010134], [3.889317, 5.940407, 0.943536], [5.819544, 7.713844, 1.822031], [5.847724, 5.051463, 2.738489], [3.890497, 6.724932, 3.534416], [3.892739, 4.139303, 4.505888], [3.903571, 7.275846, 14.234679], [5.859142, 8.999863, 13.613293], [1.952406, 6.338492, 12.648763], [3.90203, 8.130974, 11.740173], [3.901846, 5.512772, 10.864736], [1.952431, 7.255886, 10.015518], [3.900087, 9.015515, 9.129517], [3.89901, 6.369238, 8.242232], [5.852216, 8.160675, 7.380861], [2.090873, 5.542446, 6.183226], [3.895173, 7.39326, 5.894698], [3.913635, 1.120207, 15.438376], [5.871568, 2.710845, 16.664391], [3.916494, 4.424856, 17.265344], [3.919562, 1.748109, 18.240021], [5.874923, 3.54505, 19.159498], [1.966991, 0.914125, 20.004881], [5.841516, 1.550977, 0.874068], [-0.018263, 3.339945, 1.788917], [-0.017188, 0.678499, 2.750535], [5.852163, 2.390709, 3.379986], [5.814892, 8.61033, 4.585197], [5.858393, 2.916487, 14.210074], [-0.003736, 4.635207, 13.597604], [3.903445, 1.976132, 12.645414], [5.854307, 3.772079, 11.707914], [5.856483, 1.139034, 10.910323], [3.901348, 2.892442, 9.998359], [5.850936, 4.64634, 9.064255], [5.874561, 2.002333, 8.302272], [-0.010433, 3.877367, 7.337796], [3.896595, 1.1664, 6.381964], [5.898313, 2.841559, 5.818088], [5.865921, 5.488738, 15.445126], [0.00863, 7.081173, 16.685036], [5.87162, 8.794457, 17.272825], [5.873464, 6.123443, 18.257159], [0.020165, 7.919119, 19.182721], [3.916625, 5.286016, 20.010199], [-0.018964, 5.931654, 0.891769], [1.960189, 7.713746, 1.821841], [1.933697, 5.051389, 2.737959], [-0.017506, 6.798985, 3.381468], [-0.014309, 4.313597, 4.549998], [-0.004026, 7.27522, 14.229637], [1.950753, 9.000836, 13.615898], [5.854174, 6.338744, 12.649012], [-0.005337, 8.130975, 11.733335], [-0.006697, 5.50886, 10.888528], [5.849312, 7.255972, 10.015268], [-0.00798, 8.993926, 9.105881], [-0.008749, 6.375512, 8.295826], [1.943208, 8.161405, 7.381804], [5.701057, 5.543458, 6.17779], [-0.011849, 7.143343, 5.823689]]}, "relaxed_by_dft_angstrom": {"symbols": ["Pd", "Pd", "Pd", "Pd", "Pd", "Pd", "Pd", "Pd", "Pd", "Pd", "Pd", "Pd", "Pd", "Pd", "Pd", "Pd", "Pd", "Pd", "Pd", "Pd", "Pd", "Pd", "Pd", "Pd", "Pd", "Pd", "Pd", "Pd", "Pd", "Pd", "Pd", "Pd", "Pd", "Pd", "Pd", "Pd", "Pd", "Pd", "Pd", "Pd", "Pd", "Pd", "Pd", "Ir", "Pd", "Pd", "Pd", "Pd", "Pd", "Pd", "Pd", "Pd", "Pd", "Pd", "Pd", "Pd", "Pd", "Pd", "Pd", "Pd", "Pd", "Pd", "Pd", "Pd", "Pd", "Pd", "Pd", "Pd", "Pd", "Pd", "Pd", "Pd", "Pd", "Pd", "Pd", "Pd", "Pd", "Pd", "Pd", "Pd", "Pd", "Pd", "Pd", "Pd", "Pd", "Pd", "Pd", "Pd"], "cell": [[7.8162, 0.0, 0.0], [0.0, 8.738777, 0.0], [-1.921483, 1.092347, 19.982565]], "positions": [[0.000355, 1.12711, 15.436434], [1.963122, 2.700383, 16.663116], [0.012021, 4.418654, 17.253757], [0.010699, 1.7425, 18.23952], [1.965766, 3.542057, 19.151031], [5.87474, 0.906799, 20.01269], [1.935693, 1.548705, 0.872005], [3.889542, 3.332532, 1.782211], [3.890877, 0.677479, 2.736504], [1.926854, 2.386662, 3.378358], [1.972443, 8.618425, 4.578873], [1.951041, 2.927928, 14.206425], [3.905783, 4.639643, 13.60872], [-0.005106, 1.974483, 12.648746], [1.948779, 3.771698, 11.707181], [1.944208, 1.135115, 10.916917], [-0.007536, 2.899847, 10.000748], [1.943029, 4.656324, 9.067327], [1.923151, 2.010148, 8.310495], [3.898503, 3.772775, 7.364354], [-0.010665, 1.109285, 6.342046], [1.910645, 2.846486, 5.821133], [1.956421, 5.496564, 15.440949], [3.917918, 7.071969, 16.687526], [1.963413, 8.787125, 17.253042], [1.964462, 6.120381, 18.258438], [3.913175, 7.915042, 19.180041], [0.017169, 5.279802, 20.006524], [3.888879, 5.937066, 0.933331], [5.824455, 7.712597, 1.816846], [5.849676, 5.049633, 2.737824], [3.890969, 6.728116, 3.508242], [3.894263, 4.155315, 4.504829], [3.90293, 7.286654, 14.229326], [5.858804, 9.003676, 13.626791], [1.953101, 6.339567, 12.651111], [3.901872, 8.131287, 11.736891], [3.901749, 5.507481, 10.870742], [1.949527, 7.258637, 10.017178], [3.900191, 9.025215, 9.133048], [3.899565, 6.37745, 8.256279], [5.851398, 8.166471, 7.380889], [2.069574, 5.535255, 6.199455], [3.896868, 7.365964, 5.876649], [3.913787, 1.128452, 15.436434], [5.871881, 2.705371, 16.666323], [3.91441, 4.417944, 17.253979], [3.91794, 1.742558, 18.239788], [5.873903, 3.539051, 19.155263], [1.966169, 0.90985, 20.003908], [5.841345, 1.548719, 0.871985], [-0.018263, 3.336933, 1.783122], [-0.017133, 0.672287, 2.750886], [5.853937, 2.38646, 3.377754], [5.817069, 8.618127, 4.578127], [5.855838, 2.924265, 14.207933], [-0.004627, 4.638942, 13.61153], [3.903129, 1.976748, 12.646107], [5.855087, 3.771563, 11.707831], [5.858913, 1.134823, 10.916721], [3.901, 2.894992, 9.999399], [5.856946, 4.65656, 9.066905], [5.87633, 2.009984, 8.310034], [-0.010094, 3.870939, 7.341992], [3.897535, 1.155267, 6.385951], [5.883883, 2.846267, 5.82036], [5.865754, 5.493792, 15.44441], [0.009302, 7.073147, 16.685839], [5.871118, 8.787445, 17.261954], [5.872702, 6.114973, 18.255575], [0.018613, 7.914448, 19.179274], [3.915756, 5.279961, 20.006628], [-0.019373, 5.927311, 0.886678], [1.955333, 7.712473, 1.81707], [1.932357, 5.049882, 2.737717], [-0.017735, 6.788604, 3.379165], [-0.013271, 4.288082, 4.544993], [-0.003577, 7.285888, 14.227013], [1.950982, 9.00594, 13.629234], [5.853182, 6.33991, 12.651767], [-0.005684, 8.128884, 11.735372], [-0.006995, 5.506201, 10.897414], [5.852123, 7.258765, 10.016974], [-0.008109, 9.001045, 9.107864], [-0.008199, 6.384924, 8.297101], [1.945147, 8.166797, 7.381388], [5.724376, 5.535148, 6.197296], [-0.010826, 7.166783, 5.821875]]}}, {"cell": "Σ5(210) tilt boundary with one Ir", "site": "in place of one Pd, 0.4 Å from site 2, 9 neighbours at 2.45–2.67 Å and the next at 3.38", "energy_from_the_grain_eV": -0.254, "k_mesh": [4, 4, 2], "energy_eV": -619698.8874790302, "stress_GPa": [[2.4832, -0.0062, 0.0663], [-0.0062, 2.0781, 0.3655], [0.0663, 0.3655, 0.0403]], "total_site_moment_bohr_magnetons": 0.0, "start_made_by": "relaxation in the learned potential PET-OMat", "start_angstrom": {"symbols": ["Pd", "Pd", "Pd", "Pd", "Pd", "Pd", "Pd", "Pd", "Pd", "Pd", "Pd", "Pd", "Pd", "Pd", "Pd", "Pd", "Pd", "Pd", "Pd", "Pd", "Pd", "Pd", "Pd", "Pd", "Pd", "Pd", "Pd", "Pd", "Pd", "Pd", "Pd", "Pd", "Pd", "Pd", "Pd", "Pd", "Pd", "Pd", "Pd", "Pd", "Pd", "Pd", "Pd", "Pd", "Pd", "Pd", "Pd", "Pd", "Pd", "Pd", "Pd", "Pd", "Pd", "Pd", "Pd", "Pd", "Pd", "Pd", "Pd", "Pd", "Pd", "Pd", "Pd", "Pd", "Pd", "Pd", "Pd", "Ir", "Pd", "Pd", "Pd", "Pd", "Pd", "Pd", "Pd", "Pd", "Pd", "Pd", "Pd", "Pd", "Pd", "Pd", "Pd", "Pd", "Pd", "Pd", "Pd", "Pd"], "cell": [[7.8162, 0.0, 0.0], [0.0, 8.738777, 0.0], [-1.921483, 1.092347, 19.982565]], "positions": [[0.00317, 1.256222, 15.391543], [1.999822, 2.654728, 16.682044], [0.007801, 4.343903, 17.272295], [0.007817, 1.744286, 18.230615], [1.982545, 3.516661, 19.168162], [5.873859, 0.881374, 19.961142], [1.932892, 1.540788, 0.870986], [3.888149, 3.345517, 1.796074], [3.886508, 0.686781, 2.710199], [1.934305, 2.412856, 3.372603], [1.939974, 8.6533, 4.55808], [1.957906, 2.988518, 14.234018], [3.906696, 4.698091, 13.635417], [-0.002517, 2.032988, 12.645598], [1.949674, 3.804115, 11.729163], [1.944723, 1.157448, 10.909754], [-0.004702, 2.901432, 10.006907], [1.949052, 4.640577, 9.108361], [1.947184, 1.993423, 8.297285], [3.89995, 3.783697, 7.372199], [-0.00938, 1.101587, 6.358824], [1.943538, 2.814689, 5.807103], [1.916559, 5.560242, 15.459412], [3.915311, 7.078821, 16.674338], [1.834218, 8.697159, 17.108786], [1.962277, 6.08531, 18.247943], [3.918369, 7.882675, 19.149543], [0.011104, 5.251516, 20.020598], [3.884544, 5.915165, 0.881263], [5.84122, 7.712036, 1.772243], [5.842651, 5.063871, 2.73385], [3.88488, 6.798484, 3.374657], [3.8945, 4.290824, 4.564427], [3.905885, 7.326176, 14.226523], [5.855153, 9.063296, 13.609196], [1.928821, 6.393091, 12.678638], [3.904747, 8.165431, 11.73631], [3.903697, 5.533016, 10.922331], [1.942153, 7.269004, 10.027487], [3.902233, 9.005938, 9.115799], [3.901402, 6.366345, 8.3076], [5.854854, 8.151809, 7.377717], [1.944479, 5.473022, 6.361834], [3.898326, 7.182756, 5.81415], [3.910742, 1.114911, 15.430015], [5.830829, 2.655826, 16.681134], [3.915483, 4.397611, 17.239863], [3.917477, 1.646621, 18.214113], [5.854293, 3.516613, 19.168327], [1.963915, 0.881505, 19.95987], [5.841019, 1.538479, 0.865141], [-0.021114, 3.345202, 1.796144], [-0.016985, 0.68667, 2.711154], [5.841972, 2.413166, 3.368534], [5.846355, 8.653221, 4.555297], [5.854282, 2.988226, 14.232994], [-0.001561, 4.698756, 13.614826], [3.905161, 2.027929, 12.652204], [5.859233, 3.803739, 11.728566], [5.862957, 1.157982, 10.909413], [3.902751, 2.901339, 10.012044], [5.854862, 4.640515, 9.108998], [5.855486, 1.994125, 8.296764], [-0.008954, 3.782752, 7.370561], [3.897319, 1.101056, 6.363308], [5.850705, 2.811759, 5.805011], [5.906892, 5.559595, 15.461293], [0.00658, 6.860615, 16.754465], [5.995683, 8.697402, 17.109538], [5.871316, 6.085254, 18.248678], [0.009941, 7.885989, 19.11335], [3.918977, 5.271423, 19.991324], [-0.01897, 5.914769, 0.880951], [1.933804, 7.703583, 1.751], [1.935072, 5.062809, 2.741235], [-0.016844, 6.797907, 3.372318], [-0.016493, 4.290075, 4.563846], [-0.002257, 7.400075, 14.367018], [1.957579, 9.063292, 13.609415], [5.881769, 6.392084, 12.679104], [-0.004055, 8.158027, 11.784156], [-0.004311, 5.529128, 10.90835], [5.863808, 7.268998, 10.027699], [-0.006208, 9.005414, 9.117781], [-0.006938, 6.364222, 8.29983], [1.944247, 8.150681, 7.377985], [5.851958, 5.471586, 6.362661], [-0.01179, 7.182897, 5.81015]]}, "relaxed_by_dft_angstrom": {"symbols": ["Pd", "Pd", "Pd", "Pd", "Pd", "Pd", "Pd", "Pd", "Pd", "Pd", "Pd", "Pd", "Pd", "Pd", "Pd", "Pd", "Pd", "Pd", "Pd", "Pd", "Pd", "Pd", "Pd", "Pd", "Pd", "Pd", "Pd", "Pd", "Pd", "Pd", "Pd", "Pd", "Pd", "Pd", "Pd", "Pd", "Pd", "Pd", "Pd", "Pd", "Pd", "Pd", "Pd", "Pd", "Pd", "Pd", "Pd", "Pd", "Pd", "Pd", "Pd", "Pd", "Pd", "Pd", "Pd", "Pd", "Pd", "Pd", "Pd", "Pd", "Pd", "Pd", "Pd", "Pd", "Pd", "Pd", "Pd", "Ir", "Pd", "Pd", "Pd", "Pd", "Pd", "Pd", "Pd", "Pd", "Pd", "Pd", "Pd", "Pd", "Pd", "Pd", "Pd", "Pd", "Pd", "Pd", "Pd", "Pd"], "cell": [[7.8162, 0.0, 0.0], [0.0, 8.738777, 0.0], [-1.921483, 1.092347, 19.982565]], "positions": [[0.002719, 1.244653, 15.392232], [1.987378, 2.652904, 16.680551], [0.007679, 4.353926, 17.275242], [0.008304, 1.737785, 18.237705], [1.983762, 3.513977, 19.169431], [5.868453, 0.87699, 19.967903], [1.932313, 1.537438, 0.8687], [3.892319, 3.340009, 1.799336], [3.887867, 0.677043, 2.71675], [1.933728, 2.401393, 3.371004], [1.941207, 8.651671, 4.557146], [1.960502, 2.992341, 14.226542], [3.906705, 4.703065, 13.638201], [-0.003075, 2.028928, 12.648712], [1.950023, 3.800083, 11.723105], [1.944312, 1.153723, 10.910482], [-0.005495, 2.904396, 10.007802], [1.947182, 4.652881, 9.102934], [1.945289, 2.005226, 8.300506], [3.899271, 3.793923, 7.375578], [-0.009039, 1.109132, 6.342989], [1.945395, 2.824236, 5.809171], [1.920241, 5.551592, 15.45417], [3.915754, 7.059526, 16.67328], [1.853171, 8.703356, 17.122606], [1.960433, 6.081238, 18.246008], [3.917596, 7.877272, 19.149428], [0.0106, 5.246944, 20.026458], [3.886563, 5.911112, 0.883118], [5.841034, 7.705666, 1.780931], [5.842919, 5.056203, 2.747065], [3.880629, 6.78556, 3.379074], [3.89526, 4.281762, 4.562126], [3.90518, 7.336249, 14.222332], [5.855506, 9.062536, 13.615902], [1.932328, 6.388981, 12.676175], [3.903994, 8.162996, 11.730644], [3.903732, 5.526862, 10.921011], [1.941831, 7.271024, 10.027747], [3.901996, 9.019274, 9.111866], [3.901862, 6.377624, 8.31059], [5.855892, 8.161294, 7.382605], [1.945377, 5.480269, 6.344617], [3.898808, 7.197064, 5.819863], [3.911476, 1.134299, 15.427234], [5.843268, 2.653428, 16.681241], [3.914955, 4.384873, 17.235846], [3.916129, 1.649107, 18.215783], [5.851514, 3.513658, 19.169862], [1.967798, 0.876907, 19.967162], [5.840309, 1.532765, 0.867647], [-0.025427, 3.339955, 1.798725], [-0.018055, 0.676659, 2.717693], [5.841796, 2.400927, 3.373972], [5.847603, 8.646816, 4.554382], [5.851038, 2.991566, 14.2269], [-0.001567, 4.693267, 13.61901], [3.905154, 2.026067, 12.647231], [5.858023, 3.800042, 11.723178], [5.862714, 1.153518, 10.910702], [3.902774, 2.904913, 10.008597], [5.856433, 4.652652, 9.102648], [5.857637, 2.005377, 8.300782], [-0.007702, 3.793319, 7.372761], [3.898588, 1.109595, 6.352466], [5.852181, 2.823898, 5.811708], [5.90267, 5.550205, 15.455485], [0.006259, 6.886505, 16.734169], [5.97644, 8.703784, 17.125447], [5.871746, 6.080383, 18.246752], [0.009638, 7.882652, 19.120271], [3.917827, 5.268891, 19.997152], [-0.021668, 5.910571, 0.881877], [1.93392, 7.702733, 1.755642], [1.935624, 5.052938, 2.743704], [-0.01246, 6.784603, 3.37508], [-0.01428, 4.281237, 4.56055], [-0.001282, 7.39404, 14.340956], [1.957644, 9.063389, 13.615768], [5.878175, 6.388815, 12.67742], [-0.003796, 8.154933, 11.775868], [-0.004779, 5.523922, 10.912017], [5.863641, 7.271193, 10.028031], [-0.006305, 9.01677, 9.112636], [-0.007127, 6.375099, 8.303047], [1.94388, 8.160448, 7.383374], [5.852072, 5.480458, 6.34494], [-0.009647, 7.195492, 5.814098]]}}, {"cell": "Σ5(210) tilt boundary with one Ir", "site": "interstitial, 9 neighbours at 2.44–2.69 Å and the next at 3.26", "energy_from_the_grain_eV": -0.029, "k_mesh": [4, 4, 2], "energy_eV": -626684.2920555805, "stress_GPa": [[0.4115, -0.0063, 0.0636], [-0.0063, 0.5129, -0.034], [0.0636, -0.034, -2.6872]], "total_site_moment_bohr_magnetons": 0.0, "start_made_by": "relaxation in the learned potential PET-OMat", "start_angstrom": {"symbols": ["Pd", "Pd", "Pd", "Pd", "Pd", "Pd", "Pd", "Pd", "Pd", "Pd", "Pd", "Pd", "Pd", "Pd", "Pd", "Pd", "Pd", "Pd", "Pd", "Pd", "Pd", "Pd", "Pd", "Pd", "Pd", "Pd", "Pd", "Pd", "Pd", "Pd", "Pd", "Pd", "Pd", "Pd", "Pd", "Pd", "Pd", "Pd", "Pd", "Pd", "Pd", "Pd", "Pd", "Pd", "Pd", "Pd", "Pd", "Pd", "Pd", "Pd", "Pd", "Pd", "Pd", "Pd", "Pd", "Pd", "Pd", "Pd", "Pd", "Pd", "Pd", "Pd", "Pd", "Pd", "Pd", "Pd", "Pd", "Pd", "Pd", "Pd", "Pd", "Pd", "Pd", "Pd", "Pd", "Pd", "Pd", "Pd", "Pd", "Pd", "Pd", "Pd", "Pd", "Pd", "Pd", "Pd", "Pd", "Pd", "Ir"], "cell": [[7.8162, 0.0, 0.0], [0.0, 8.738777, 0.0], [-1.921483, 1.092347, 19.982565]], "positions": [[0.010286, 1.023396, 15.439154], [1.86653, 2.762013, 16.720253], [0.014148, 4.55679, 17.343529], [0.014223, 1.83428, 18.303318], [1.927936, 3.660838, 19.238726], [5.864801, 1.024853, 20.03282], [1.940549, 1.672642, 0.92262], [3.885749, 3.503364, 1.846838], [3.899189, 0.834615, 2.75554], [1.941313, 2.546066, 3.390671], [1.942773, 8.729694, 4.569077], [1.874538, 2.766706, 14.166837], [3.913242, 4.591287, 13.25786], [0.006408, 1.840183, 12.589192], [1.920568, 3.654397, 11.645306], [1.972023, 1.021195, 10.872491], [0.002152, 2.777492, 9.961264], [1.952494, 4.553629, 9.055581], [1.961369, 1.918944, 8.28695], [3.910598, 3.724749, 7.364577], [-0.00185, 1.074515, 6.367648], [1.951276, 2.787143, 5.825305], [2.010265, 5.429603, 15.43967], [3.922922, 7.135508, 16.685258], [1.963256, 8.864573, 17.312082], [1.933169, 6.260184, 18.304286], [3.925466, 8.020317, 19.176825], [0.017713, 5.415875, 20.081644], [3.888317, 6.066126, 0.911801], [5.84925, 7.858025, 1.809488], [5.850847, 5.213552, 2.820081], [3.891412, 6.930568, 3.366724], [3.896312, 4.347298, 4.592738], [3.914328, 7.140467, 14.195515], [5.875375, 8.864673, 13.574409], [1.927417, 6.264119, 12.573803], [3.912189, 8.019088, 11.698962], [3.910986, 5.425288, 10.785176], [1.95575, 7.170306, 9.95568], [3.910936, 8.914646, 9.081158], [3.90979, 6.300786, 8.23407], [5.86105, 8.105879, 7.348693], [1.955194, 5.44761, 6.34743], [3.906321, 7.176857, 5.790182], [3.918448, 0.935439, 15.441538], [5.974312, 2.766488, 16.719873], [3.925323, 4.594253, 17.654041], [3.922901, 1.85319, 18.254138], [5.923009, 3.660935, 19.239888], [1.986351, 1.02483, 20.033189], [5.847485, 1.692871, 0.885926], [-0.004224, 3.503086, 1.84745], [-0.015441, 0.836078, 2.752404], [5.848939, 2.549163, 3.37048], [5.859059, 8.732226, 4.569905], [5.955447, 2.762677, 14.165947], [0.005729, 4.550183, 13.543975], [3.913217, 1.852359, 12.628279], [5.904477, 3.654412, 11.646548], [5.852451, 1.021801, 10.871592], [3.912217, 2.79112, 9.992503], [5.867574, 4.554588, 9.056354], [5.85791, 1.920033, 8.281212], [-0.003159, 3.729178, 7.356866], [3.906309, 1.076245, 6.362088], [5.860287, 2.784546, 5.810035], [5.824992, 5.428855, 15.440389], [0.014793, 7.156755, 16.667076], [5.880978, 8.866267, 17.310564], [5.91491, 6.262112, 18.305733], [0.016464, 8.03016, 19.184875], [3.926925, 5.433192, 20.134265], [-0.008443, 6.067168, 0.91594], [1.939505, 7.858329, 1.804711], [1.94125, 5.210698, 2.798564], [-0.009612, 6.934075, 3.375829], [-0.002044, 4.350649, 4.592606], [0.005226, 7.150272, 14.201744], [1.953775, 8.865563, 13.576929], [5.898363, 6.263624, 12.573506], [0.004599, 8.028994, 11.68636], [0.00367, 5.412035, 10.829125], [5.86623, 7.170545, 9.956284], [0.001476, 8.917681, 9.082331], [0.000739, 6.298213, 8.254945], [1.954527, 8.106819, 7.34882], [5.857042, 5.445493, 6.341384], [-0.002811, 7.166979, 5.80549], [3.91732, 3.53945, 15.457928]]}, "relaxed_by_dft_angstrom": {"symbols": ["Pd", "Pd", "Pd", "Pd", "Pd", "Pd", "Pd", "Pd", "Pd", "Pd", "Pd", "Pd", "Pd", "Pd", "Pd", "Pd", "Pd", "Pd", "Pd", "Pd", "Pd", "Pd", "Pd", "Pd", "Pd", "Pd", "Pd", "Pd", "Pd", "Pd", "Pd", "Pd", "Pd", "Pd", "Pd", "Pd", "Pd", "Pd", "Pd", "Pd", "Pd", "Pd", "Pd", "Pd", "Pd", "Pd", "Pd", "Pd", "Pd", "Pd", "Pd", "Pd", "Pd", "Pd", "Pd", "Pd", "Pd", "Pd", "Pd", "Pd", "Pd", "Pd", "Pd", "Pd", "Pd", "Pd", "Pd", "Pd", "Pd", "Pd", "Pd", "Pd", "Pd", "Pd", "Pd", "Pd", "Pd", "Pd", "Pd", "Pd", "Pd", "Pd", "Pd", "Pd", "Pd", "Pd", "Pd", "Pd", "Ir"], "cell": [[7.8162, 0.0, 0.0], [0.0, 8.738777, 0.0], [-1.921483, 1.092347, 19.982565]], "positions": [[0.010013, 1.023483, 15.438145], [1.859036, 2.768984, 16.719713], [0.01431, 4.563361, 17.347812], [0.013742, 1.829946, 18.300565], [1.923177, 3.662555, 19.241746], [5.866355, 1.023027, 20.029406], [1.93933, 1.668539, 0.920767], [3.886453, 3.501435, 1.850204], [3.898626, 0.830184, 2.756922], [1.941374, 2.539817, 3.389042], [1.946106, 8.726244, 4.564974], [1.871801, 2.771205, 14.162659], [3.912163, 4.592827, 13.248505], [0.006034, 1.83324, 12.590378], [1.91552, 3.651567, 11.638693], [1.970832, 1.014, 10.876908], [0.001681, 2.772941, 9.963482], [1.953089, 4.559337, 9.051248], [1.961444, 1.925264, 8.29008], [3.911161, 3.728853, 7.368151], [-0.000584, 1.071834, 6.355552], [1.953704, 2.787744, 5.828004], [2.009214, 5.442913, 15.438086], [3.922799, 7.139798, 16.684904], [1.962073, 8.863458, 17.309139], [1.930864, 6.26026, 18.306934], [3.924907, 8.019567, 19.174597], [0.017181, 5.417961, 20.093353], [3.885244, 6.063431, 0.913626], [5.850493, 7.856005, 1.803066], [5.851055, 5.209685, 2.830784], [3.896277, 6.931667, 3.364597], [3.898231, 4.346264, 4.594222], [3.913349, 7.143189, 14.18875], [5.87605, 8.86143, 13.582639], [1.923755, 6.259641, 12.572015], [3.91218, 8.013645, 11.696912], [3.910643, 5.421769, 10.785566], [1.952878, 7.169353, 9.957273], [3.910745, 8.921197, 9.081157], [3.909852, 6.306969, 8.241274], [5.858446, 8.111065, 7.351217], [1.953178, 5.445264, 6.337012], [3.907559, 7.167212, 5.795219], [3.917616, 0.937719, 15.440531], [5.982866, 2.772439, 16.718001], [3.924348, 4.602095, 17.66465], [3.923563, 1.855101, 18.248155], [5.926812, 3.662633, 19.241905], [1.983662, 1.023041, 20.029701], [5.8473, 1.690605, 0.882204], [-0.004745, 3.500964, 1.850853], [-0.014389, 0.830733, 2.757279], [5.849069, 2.54132, 3.367546], [5.857467, 8.728337, 4.565482], [5.958847, 2.768486, 14.161244], [0.00585, 4.554358, 13.545535], [3.913222, 1.849917, 12.630019], [5.907911, 3.652038, 11.639879], [5.852669, 1.014587, 10.876575], [3.911668, 2.790009, 9.995892], [5.866242, 4.55995, 9.052533], [5.85802, 1.926355, 8.284279], [-0.003155, 3.73047, 7.36006], [3.906374, 1.070874, 6.350296], [5.860829, 2.784502, 5.81279], [5.826959, 5.443725, 15.438625], [0.015152, 7.157629, 16.66642], [5.882292, 8.864256, 17.306534], [5.916911, 6.261799, 18.30827], [0.016349, 8.030837, 19.183484], [3.926512, 5.434407, 20.140045], [-0.006204, 6.064013, 0.91701], [1.938698, 7.853274, 1.805729], [1.942484, 5.209599, 2.819995], [-0.013619, 6.931758, 3.374727], [-0.002328, 4.347701, 4.593263], [0.005166, 7.152139, 14.199858], [1.952192, 8.862191, 13.583002], [5.901226, 6.258828, 12.572811], [0.003532, 8.02591, 11.683109], [0.003052, 5.40588, 10.822879], [5.867956, 7.169131, 9.957852], [0.001114, 8.923685, 9.077536], [0.000711, 6.305902, 8.25458], [1.95773, 8.110955, 7.351809], [5.860204, 5.442954, 6.331885], [-0.001428, 7.168775, 5.809651], [3.918025, 3.549755, 15.461079]]}}, {"cell": "Σ5(210) tilt boundary with one Ir", "site": "in place of one Pd, 0.0 Å from site 6, 12 neighbours at 2.63–2.87 Å and the next at 3.83", "energy_from_the_grain_eV": 0.051, "k_mesh": [4, 4, 2], "energy_eV": -619698.5873046073, "stress_GPa": [[2.5467, -0.008, 0.0567], [-0.008, 2.363, -0.0405], [0.0567, -0.0405, -0.2431]], "total_site_moment_bohr_magnetons": 0.0, "start_made_by": "relaxation in the learned potential PET-OMat", "start_angstrom": {"symbols": ["Pd", "Pd", "Pd", "Pd", "Pd", "Pd", "Pd", "Pd", "Pd", "Pd", "Pd", "Pd", "Pd", "Ir", "Pd", "Pd", "Pd", "Pd", "Pd", "Pd", "Pd", "Pd", "Pd", "Pd", "Pd", "Pd", "Pd", "Pd", "Pd", "Pd", "Pd", "Pd", "Pd", "Pd", "Pd", "Pd", "Pd", "Pd", "Pd", "Pd", "Pd", "Pd", "Pd", "Pd", "Pd", "Pd", "Pd", "Pd", "Pd", "Pd", "Pd", "Pd", "Pd", "Pd", "Pd", "Pd", "Pd", "Pd", "Pd", "Pd", "Pd", "Pd", "Pd", "Pd", "Pd", "Pd", "Pd", "Pd", "Pd", "Pd", "Pd", "Pd", "Pd", "Pd", "Pd", "Pd", "Pd", "Pd", "Pd", "Pd", "Pd", "Pd", "Pd", "Pd", "Pd", "Pd", "Pd", "Pd"], "cell": [[7.8162, 0.0, 0.0], [0.0, 8.738777, 0.0], [-1.921483, 1.092347, 19.982565]], "positions": [[-7e-05, 1.119426, 15.409706], [1.971382, 2.861431, 16.663913], [0.007858, 4.575532, 17.277608], [0.009083, 1.909457, 18.221376], [1.963619, 3.712993, 19.153801], [5.873633, 1.083106, 19.993114], [1.932573, 1.731603, 0.862965], [3.88749, 3.532986, 1.78546], [3.887953, 0.867859, 2.735951], [1.933911, 2.584978, 3.357068], [1.942108, 8.710913, 4.5725], [1.921892, 2.74592, 14.203976], [3.905973, 4.479478, 13.643729], [-0.002787, 1.846912, 12.635796], [1.934737, 3.619064, 11.732338], [1.928938, 1.007044, 10.92876], [-0.004927, 2.735617, 10.031828], [1.94837, 4.496231, 9.123962], [1.95014, 1.860006, 8.30074], [3.900418, 3.656173, 7.383875], [-0.008714, 0.988998, 6.384907], [1.94426, 2.708084, 5.811715], [1.953745, 5.468835, 15.43702], [3.916225, 7.218399, 16.658606], [1.962254, 8.94764, 17.258391], [1.96103, 6.282962, 18.232061], [3.918063, 8.080746, 19.14774], [0.010984, 5.454585, 20.001251], [3.886806, 6.101985, 0.865173], [5.840834, 7.901911, 1.779267], [5.842263, 5.236126, 2.74232], [3.888817, 6.956874, 3.355605], [3.893895, 4.34141, 4.579966], [3.905297, 7.163066, 14.202908], [5.901181, 8.860734, 13.597521], [1.958632, 6.197727, 12.640968], [3.903793, 8.000173, 11.720545], [3.903149, 5.351991, 10.917638], [1.947807, 7.123808, 10.008199], [3.902223, 8.873249, 9.127735], [3.90179, 6.237286, 8.304363], [5.854283, 8.026263, 7.36818], [1.943224, 5.355926, 6.400696], [3.898863, 7.068353, 5.8102], [3.912377, 1.101942, 15.423308], [5.861296, 2.859873, 16.663917], [3.916056, 4.580443, 17.278835], [3.916708, 1.907468, 18.229526], [5.873405, 3.712655, 19.153052], [1.964525, 1.0834, 19.992735], [5.841248, 1.732419, 0.863541], [-0.020584, 3.532682, 1.785029], [-0.019223, 0.86764, 2.73753], [5.84148, 2.584112, 3.357252], [5.84533, 8.710562, 4.572187], [5.888026, 2.745119, 14.203291], [-0.002803, 4.464272, 13.584712], [3.903836, 1.826987, 12.651524], [5.872215, 3.619446, 11.731918], [5.877797, 1.007924, 10.92885], [3.902508, 2.742624, 10.021369], [5.855941, 4.496688, 9.12402], [5.853062, 1.860372, 8.301464], [-0.008122, 3.646987, 7.394364], [3.898228, 0.987645, 6.393908], [5.852917, 2.706174, 5.811943], [5.867216, 5.465656, 15.437174], [0.009032, 7.231811, 16.661441], [5.869692, 8.945893, 17.261792], [5.87304, 6.282974, 18.232012], [0.011063, 8.082612, 19.149556], [3.919076, 5.454372, 19.999794], [-0.021016, 6.101891, 0.864018], [1.933603, 7.901323, 1.780714], [1.934747, 5.237675, 2.743586], [-0.021866, 6.956234, 3.352301], [-0.014906, 4.340558, 4.578187], [-0.004354, 7.089191, 14.210569], [1.909291, 8.860602, 13.599414], [5.850106, 6.197669, 12.640188], [-0.004123, 8.022737, 11.733578], [-0.004741, 5.389017, 10.902463], [5.858397, 7.12455, 10.008257], [-0.00624, 8.86232, 9.101231], [-0.006953, 6.232268, 8.293595], [1.946127, 8.025607, 7.368958], [5.85495, 5.355111, 6.400189], [-0.009029, 7.071468, 5.804752]]}, "relaxed_by_dft_angstrom": {"symbols": ["Pd", "Pd", "Pd", "Pd", "Pd", "Pd", "Pd", "Pd", "Pd", "Pd", "Pd", "Pd", "Pd", "Ir", "Pd", "Pd", "Pd", "Pd", "Pd", "Pd", "Pd", "Pd", "Pd", "Pd", "Pd", "Pd", "Pd", "Pd", "Pd", "Pd", "Pd", "Pd", "Pd", "Pd", "Pd", "Pd", "Pd", "Pd", "Pd", "Pd", "Pd", "Pd", "Pd", "Pd", "Pd", "Pd", "Pd", "Pd", "Pd", "Pd", "Pd", "Pd", "Pd", "Pd", "Pd", "Pd", "Pd", "Pd", "Pd", "Pd", "Pd", "Pd", "Pd", "Pd", "Pd", "Pd", "Pd", "Pd", "Pd", "Pd", "Pd", "Pd", "Pd", "Pd", "Pd", "Pd", "Pd", "Pd", "Pd", "Pd", "Pd", "Pd", "Pd", "Pd", "Pd", "Pd", "Pd", "Pd"], "cell": [[7.8162, 0.0, 0.0], [0.0, 8.738777, 0.0], [-1.921483, 1.092347, 19.982565]], "positions": [[0.001223, 1.112895, 15.413263], [1.970205, 2.866406, 16.662742], [0.00764, 4.580007, 17.274805], [0.008706, 1.912737, 18.223604], [1.963087, 3.712583, 19.152479], [5.873841, 1.082433, 19.995814], [1.932689, 1.731914, 0.864891], [3.887673, 3.533589, 1.78679], [3.888842, 0.867162, 2.742018], [1.933675, 2.581882, 3.357433], [1.942346, 8.707283, 4.568842], [1.918745, 2.735581, 14.201519], [3.905731, 4.469791, 13.652328], [-0.003619, 1.837287, 12.637667], [1.937238, 3.612146, 11.730107], [1.927237, 1.000557, 10.931859], [-0.005532, 2.738251, 10.031195], [1.94863, 4.505775, 9.120747], [1.948136, 1.868537, 8.304499], [3.900431, 3.663253, 7.384976], [-0.00902, 0.992861, 6.372198], [1.944913, 2.712209, 5.817259], [1.959294, 5.47392, 15.438823], [3.916796, 7.226483, 16.659077], [1.961713, 8.951002, 17.25915], [1.962749, 6.284306, 18.232538], [3.918092, 8.08197, 19.149292], [0.01077, 5.453893, 20.001596], [3.887047, 6.100656, 0.864486], [5.841863, 7.90174, 1.780183], [5.842415, 5.235139, 2.750086], [3.887945, 6.954214, 3.351418], [3.894744, 4.338819, 4.579617], [3.904383, 7.150374, 14.198773], [5.894272, 8.846691, 13.607465], [1.957959, 6.189603, 12.636509], [3.9034, 7.992376, 11.713477], [3.903102, 5.343334, 10.917284], [1.948424, 7.126878, 10.006883], [3.90208, 8.883873, 9.12337], [3.901332, 6.246608, 8.303702], [5.851268, 8.03449, 7.366996], [1.942702, 5.360169, 6.390507], [3.899549, 7.070466, 5.810115], [3.91008, 1.101368, 15.428355], [5.862598, 2.867174, 16.663526], [3.915401, 4.583178, 17.27418], [3.916913, 1.909567, 18.231136], [5.872897, 3.712624, 19.152881], [1.963221, 1.082178, 19.99549], [5.840423, 1.732053, 0.864002], [-0.020477, 3.53307, 1.785729], [-0.019023, 0.866135, 2.744152], [5.842447, 2.581001, 3.357096], [5.846187, 8.706449, 4.568194], [5.891488, 2.735049, 14.201802], [-0.002935, 4.462638, 13.596959], [3.904392, 1.817983, 12.65224], [5.869671, 3.612358, 11.730409], [5.87904, 1.00053, 10.93218], [3.902473, 2.741371, 10.021101], [5.855052, 4.505763, 9.120745], [5.854882, 1.868639, 8.304571], [-0.007591, 3.656044, 7.396501], [3.899385, 0.991938, 6.378059], [5.854796, 2.712703, 5.817098], [5.861205, 5.473718, 15.438575], [0.008179, 7.234683, 16.663514], [5.869347, 8.951286, 17.259157], [5.871153, 6.283986, 18.23249], [0.009809, 8.082813, 19.149829], [3.91826, 5.452971, 20.000595], [-0.022019, 6.10022, 0.86415], [1.933414, 7.901277, 1.78037], [1.935546, 5.235212, 2.749571], [-0.019947, 6.952472, 3.350785], [-0.013977, 4.339263, 4.577017], [-0.002866, 7.085268, 14.207003], [1.916674, 8.84653, 13.606792], [5.850597, 6.190183, 12.636737], [-0.004454, 8.015186, 11.730127], [-0.00516, 5.383724, 10.903729], [5.856374, 7.126811, 10.006891], [-0.006461, 8.870959, 9.095894], [-0.006642, 6.242917, 8.294988], [1.949497, 8.034574, 7.367559], [5.855809, 5.3605, 6.390615], [-0.008038, 7.076322, 5.808312]]}}, {"cell": "clean Σ9(221) tilt boundary", "k_mesh": [4, 4, 2], "energy_eV": -670623.1949823946, "stress_GPa": [[1.4037, -0.0, 0.0], [-0.0, 0.1951, 0.0384], [0.0, 0.0384, -0.5038]], "total_site_moment_bohr_magnetons": 0.0, "start_made_by": "relaxation in the learned potential PET-OMat", "start_angstrom": {"symbols": ["Pd", "Pd", "Pd", "Pd", "Pd", "Pd", "Pd", "Pd", "Pd", "Pd", "Pd", "Pd", "Pd", "Pd", "Pd", "Pd", "Pd", "Pd", "Pd", "Pd", "Pd", "Pd", "Pd", "Pd", "Pd", "Pd", "Pd", "Pd", "Pd", "Pd", "Pd", "Pd", "Pd", "Pd", "Pd", "Pd", "Pd", "Pd", "Pd", "Pd", "Pd", "Pd", "Pd", "Pd", "Pd", "Pd", "Pd", "Pd", "Pd", "Pd", "Pd", "Pd", "Pd", "Pd", "Pd", "Pd", "Pd", "Pd", "Pd", "Pd", "Pd", "Pd", "Pd", "Pd", "Pd", "Pd", "Pd", "Pd", "Pd", "Pd", "Pd", "Pd", "Pd", "Pd", "Pd", "Pd", "Pd", "Pd", "Pd", "Pd", "Pd", "Pd", "Pd", "Pd", "Pd", "Pd", "Pd", "Pd", "Pd", "Pd", "Pd", "Pd", "Pd", "Pd", "Pd", "Pd"], "cell": [[8.290332, -0.0, -0.0], [0.0, 8.290332, -0.0], [-0.0, -0.829033, 21.45435]], "positions": [[0.69527, 4.89909, 16.166344], [2.076992, 0.810396, 17.327598], [0.69527, 3.049759, 17.936848], [2.076992, 5.432188, 18.452861], [0.69527, -0.615009, 19.150473], [2.076992, 1.679706, 19.903802], [0.69527, 4.024888, 20.475578], [2.076992, 6.334565, 21.094363], [0.69527, 1.134048, 0.386601], [2.076992, 3.443725, 1.005386], [0.69527, 5.788907, 1.577162], [2.076992, 8.083622, 2.330491], [0.69527, 2.036425, 3.028103], [2.076992, 4.418855, 3.544117], [0.69527, 6.658217, 4.153366], [2.076992, 2.569524, 5.31462], [2.076992, 7.167087, 15.620691], [0.69527, 1.235042, 15.027738], [2.076992, 3.478372, 14.340976], [0.69527, 5.801239, 13.632337], [2.076992, -0.168265, 13.031997], [0.69527, 2.124905, 12.386437], [2.076992, 4.421318, 11.703993], [0.69527, 6.730437, 11.05559], [2.076992, 0.738176, 10.425375], [0.69527, 3.047296, 9.776971], [2.076992, 5.343708, 9.094527], [0.69527, 7.636878, 8.448967], [2.076992, 1.667375, 7.848627], [0.69527, 3.990242, 7.139988], [2.076992, 6.233572, 6.453226], [0.69527, 0.301526, 5.860273], [3.458714, 4.89909, 16.166344], [4.840436, 0.810396, 17.327598], [3.458714, 3.049759, 17.936848], [4.840436, 5.432188, 18.452861], [3.458714, -0.615009, 19.150473], [4.840436, 1.679706, 19.903802], [3.458714, 4.024888, 20.475578], [4.840436, 6.334565, 21.094363], [3.458714, 1.134048, 0.386601], [4.840436, 3.443725, 1.005386], [3.458714, 5.788907, 1.577162], [4.840436, 8.083622, 2.330491], [3.458714, 2.036425, 3.028103], [4.840436, 4.418855, 3.544117], [3.458714, 6.658217, 4.153366], [4.840436, 2.569524, 5.31462], [4.840436, 7.167087, 15.620691], [3.458714, 1.235042, 15.027738], [4.840436, 3.478372, 14.340976], [3.458714, 5.801239, 13.632337], [4.840436, -0.168265, 13.031997], [3.458714, 2.124905, 12.386437], [4.840436, 4.421318, 11.703993], [3.458714, 6.730437, 11.05559], [4.840436, 0.738176, 10.425375], [3.458714, 3.047296, 9.776971], [4.840436, 5.343708, 9.094527], [3.458714, 7.636878, 8.448967], [4.840436, 1.667375, 7.848627], [3.458714, 3.990242, 7.139988], [4.840436, 6.233572, 6.453226], [3.458714, 0.301526, 5.860273], [6.222158, 4.89909, 16.166344], [7.60388, 0.810396, 17.327598], [6.222158, 3.049759, 17.936848], [7.60388, 5.432188, 18.452861], [6.222158, -0.615009, 19.150473], [7.60388, 1.679706, 19.903802], [6.222158, 4.024888, 20.475578], [7.60388, 6.334565, 21.094363], [6.222158, 1.134048, 0.386601], [7.60388, 3.443725, 1.005386], [6.222158, 5.788907, 1.577162], [7.60388, 8.083622, 2.330491], [6.222158, 2.036425, 3.028103], [7.60388, 4.418855, 3.544117], [6.222158, 6.658217, 4.153366], [7.60388, 2.569524, 5.31462], [7.60388, 7.167087, 15.620691], [6.222158, 1.235042, 15.027738], [7.60388, 3.478372, 14.340976], [6.222158, 5.801239, 13.632337], [7.60388, -0.168265, 13.031997], [6.222158, 2.124905, 12.386437], [7.60388, 4.421318, 11.703993], [6.222158, 6.730437, 11.05559], [7.60388, 0.738176, 10.425375], [6.222158, 3.047296, 9.776971], [7.60388, 5.343708, 9.094527], [6.222158, 7.636878, 8.448967], [7.60388, 1.667375, 7.848627], [6.222158, 3.990242, 7.139988], [7.60388, 6.233572, 6.453226], [6.222158, 0.301526, 5.860273]]}, "relaxed_by_dft_angstrom": {"symbols": ["Pd", "Pd", "Pd", "Pd", "Pd", "Pd", "Pd", "Pd", "Pd", "Pd", "Pd", "Pd", "Pd", "Pd", "Pd", "Pd", "Pd", "Pd", "Pd", "Pd", "Pd", "Pd", "Pd", "Pd", "Pd", "Pd", "Pd", "Pd", "Pd", "Pd", "Pd", "Pd", "Pd", "Pd", "Pd", "Pd", "Pd", "Pd", "Pd", "Pd", "Pd", "Pd", "Pd", "Pd", "Pd", "Pd", "Pd", "Pd", "Pd", "Pd", "Pd", "Pd", "Pd", "Pd", "Pd", "Pd", "Pd", "Pd", "Pd", "Pd", "Pd", "Pd", "Pd", "Pd", "Pd", "Pd", "Pd", "Pd", "Pd", "Pd", "Pd", "Pd", "Pd", "Pd", "Pd", "Pd", "Pd", "Pd", "Pd", "Pd", "Pd", "Pd", "Pd", "Pd", "Pd", "Pd", "Pd", "Pd", "Pd", "Pd", "Pd", "Pd", "Pd", "Pd", "Pd", "Pd"], "cell": [[8.290332, 0.0, 0.0], [0.0, 8.290332, 0.0], [0.0, -0.829033, 21.45435]], "positions": [[0.69527, 4.89909, 16.166344], [2.076992, 0.810396, 17.327598], [0.69527, 3.049759, 17.936848], [2.076992, 5.432188, 18.452861], [0.69527, -0.615009, 19.150473], [2.076992, 1.679706, 19.903802], [0.69527, 4.024888, 20.475578], [2.076992, 6.334565, 21.094363], [0.69527, 1.134048, 0.386601], [2.076992, 3.443725, 1.005386], [0.69527, 5.788907, 1.577162], [2.076992, 8.083622, 2.330491], [0.69527, 2.036425, 3.028103], [2.076992, 4.418855, 3.544117], [0.69527, 6.658217, 4.153366], [2.076992, 2.569524, 5.31462], [2.076992, 7.167087, 15.620691], [0.69527, 1.235042, 15.027738], [2.076992, 3.478372, 14.340976], [0.69527, 5.801239, 13.632337], [2.076992, -0.168265, 13.031997], [0.69527, 2.124905, 12.386437], [2.076992, 4.421318, 11.703993], [0.69527, 6.730437, 11.05559], [2.076992, 0.738176, 10.425375], [0.69527, 3.047296, 9.776971], [2.076992, 5.343708, 9.094527], [0.69527, 7.636878, 8.448967], [2.076992, 1.667375, 7.848627], [0.69527, 3.990242, 7.139988], [2.076992, 6.233572, 6.453226], [0.69527, 0.301526, 5.860273], [3.458714, 4.89909, 16.166344], [4.840436, 0.810396, 17.327598], [3.458714, 3.049759, 17.936848], [4.840436, 5.432188, 18.452861], [3.458714, -0.615009, 19.150473], [4.840436, 1.679706, 19.903802], [3.458714, 4.024888, 20.475578], [4.840436, 6.334565, 21.094363], [3.458714, 1.134048, 0.386601], [4.840436, 3.443725, 1.005386], [3.458714, 5.788907, 1.577162], [4.840436, 8.083622, 2.330491], [3.458714, 2.036425, 3.028103], [4.840436, 4.418855, 3.544117], [3.458714, 6.658217, 4.153366], [4.840436, 2.569524, 5.31462], [4.840436, 7.167087, 15.620691], [3.458714, 1.235042, 15.027738], [4.840436, 3.478372, 14.340976], [3.458714, 5.801239, 13.632337], [4.840436, -0.168265, 13.031997], [3.458714, 2.124905, 12.386437], [4.840436, 4.421318, 11.703993], [3.458714, 6.730437, 11.05559], [4.840436, 0.738176, 10.425375], [3.458714, 3.047296, 9.776971], [4.840436, 5.343708, 9.094527], [3.458714, 7.636878, 8.448967], [4.840436, 1.667375, 7.848627], [3.458714, 3.990242, 7.139988], [4.840436, 6.233572, 6.453226], [3.458714, 0.301526, 5.860273], [6.222158, 4.89909, 16.166344], [7.60388, 0.810396, 17.327598], [6.222158, 3.049759, 17.936848], [7.60388, 5.432188, 18.452861], [6.222158, -0.615009, 19.150473], [7.60388, 1.679706, 19.903802], [6.222158, 4.024888, 20.475578], [7.60388, 6.334565, 21.094363], [6.222158, 1.134048, 0.386601], [7.60388, 3.443725, 1.005386], [6.222158, 5.788907, 1.577162], [7.60388, 8.083622, 2.330491], [6.222158, 2.036425, 3.028103], [7.60388, 4.418855, 3.544117], [6.222158, 6.658217, 4.153366], [7.60388, 2.569524, 5.31462], [7.60388, 7.167087, 15.620691], [6.222158, 1.235042, 15.027738], [7.60388, 3.478372, 14.340976], [6.222158, 5.801239, 13.632337], [7.60388, -0.168265, 13.031997], [6.222158, 2.124905, 12.386437], [7.60388, 4.421318, 11.703993], [6.222158, 6.730437, 11.05559], [7.60388, 0.738176, 10.425375], [6.222158, 3.047296, 9.776971], [7.60388, 5.343708, 9.094527], [6.222158, 7.636878, 8.448967], [7.60388, 1.667375, 7.848627], [6.222158, 3.990242, 7.139988], [7.60388, 6.233572, 6.453226], [6.222158, 0.301526, 5.860273]]}}, {"cell": "Σ9(221) tilt boundary with one Ir", "site": "in place of one Pd, 0.0 Å from site 1, with like sites only 2.76 Å apart, 10 neighbours at 2.52–2.76 Å and the next at 3.81", "energy_from_the_grain_eV": -0.103, "k_mesh": [4, 4, 2], "energy_eV": -675585.8739332737, "stress_GPa": [[1.4413, -0.0, 0.0], [-0.0, 0.368, 0.0267], [0.0, 0.0267, -0.2212]], "total_site_moment_bohr_magnetons": 0.0, "start_made_by": "relaxation in the learned potential PET-OMat", "start_angstrom": {"symbols": ["Ir", "Pd", "Pd", "Pd", "Pd", "Pd", "Pd", "Pd", "Pd", "Pd", "Pd", "Pd", "Pd", "Pd", "Pd", "Pd", "Pd", "Pd", "Pd", "Pd", "Pd", "Pd", "Pd", "Pd", "Pd", "Pd", "Pd", "Pd", "Pd", "Pd", "Pd", "Pd", "Pd", "Pd", "Pd", "Pd", "Pd", "Pd", "Pd", "Pd", "Pd", "Pd", "Pd", "Pd", "Pd", "Pd", "Pd", "Pd", "Pd", "Pd", "Pd", "Pd", "Pd", "Pd", "Pd", "Pd", "Pd", "Pd", "Pd", "Pd", "Pd", "Pd", "Pd", "Pd", "Pd", "Pd", "Pd", "Pd", "Pd", "Pd", "Pd", "Pd", "Pd", "Pd", "Pd", "Pd", "Pd", "Pd", "Pd", "Pd", "Pd", "Pd", "Pd", "Pd", "Pd", "Pd", "Pd", "Pd", "Pd", "Pd", "Pd", "Pd", "Pd", "Pd", "Pd", "Pd"], "cell": [[8.290332, 0.0, 0.0], [0.0, 8.290332, 0.0], [0.0, -0.829033, 21.45435]], "positions": [[0.696214, 4.95996, 16.145641], [2.081784, 0.821761, 17.339266], [0.696214, 3.091374, 17.828981], [2.058811, 5.475269, 18.388506], [0.696214, -0.583088, 19.167373], [2.069105, 1.713159, 19.896837], [0.696214, 4.046753, 20.436271], [2.076514, 6.344734, 21.082328], [0.696214, 1.149259, 0.386033], [2.077255, 3.464534, 0.993967], [0.696214, 5.802066, 1.566921], [2.076751, 8.093757, 2.331888], [0.696214, 2.050692, 3.022786], [2.077775, 4.427312, 3.53878], [0.696214, 6.663574, 4.155275], [2.076743, 2.576747, 5.316819], [2.071574, 7.135588, 15.669118], [0.696214, 1.196907, 15.038763], [2.056106, 3.464625, 14.402085], [0.696214, 5.779813, 13.670564], [2.079707, -0.18485, 13.047791], [0.696214, 2.110566, 12.407677], [2.078277, 4.407997, 11.725862], [0.696214, 6.715232, 11.086072], [2.07741, 0.730037, 10.43819], [0.696214, 3.041841, 9.794278], [2.076143, 5.340817, 9.108462], [0.696214, 7.635314, 8.457942], [2.07717, 1.667352, 7.856843], [0.696214, 3.991112, 7.150808], [2.077171, 6.236469, 6.460123], [0.696214, 0.305925, 5.864029], [3.450179, 4.875438, 16.165849], [4.84138, 0.813693, 17.335352], [3.465927, 3.055612, 17.953194], [4.84138, 5.460095, 18.439878], [3.45902, -0.594883, 19.162435], [4.84138, 1.699242, 19.917707], [3.457544, 4.05634, 20.462346], [4.84138, 6.354624, 21.099068], [3.45668, 1.149303, 0.391847], [4.84138, 3.462555, 1.007809], [3.459269, 5.804666, 1.574966], [4.84138, 8.096213, 2.338185], [3.458639, 2.049773, 3.028113], [4.84138, 4.42971, 3.546542], [3.458075, 6.666084, 4.157438], [4.84138, 2.574742, 5.317656], [4.84138, 7.148691, 15.638366], [3.456712, 1.203322, 15.036049], [4.84138, 3.465908, 14.344489], [3.462655, 5.79401, 13.637827], [4.84138, -0.172979, 13.03726], [3.452063, 2.123338, 12.409373], [4.84138, 4.412961, 11.710598], [3.460475, 6.723373, 11.063437], [4.84138, 0.733859, 10.432098], [3.458786, 3.041349, 9.788489], [4.84138, 5.339516, 9.101025], [3.459055, 7.634108, 8.455435], [4.84138, 1.667572, 7.855035], [3.458564, 3.991077, 7.147863], [4.84138, 6.234863, 6.457209], [3.459107, 0.306252, 5.867154], [6.232581, 4.875438, 16.165849], [7.600976, 0.821761, 17.339266], [6.216833, 3.055612, 17.953194], [7.623949, 5.475269, 18.388506], [6.22374, -0.594883, 19.162435], [7.613655, 1.713159, 19.896837], [6.225216, 4.05634, 20.462346], [7.606246, 6.344734, 21.082328], [6.22608, 1.149303, 0.391847], [7.605505, 3.464534, 0.993967], [6.223491, 5.804666, 1.574966], [7.606009, 8.093757, 2.331888], [6.224122, 2.049773, 3.028113], [7.604985, 4.427312, 3.53878], [6.224685, 6.666084, 4.157438], [7.606017, 2.576747, 5.316819], [7.611186, 7.135588, 15.669118], [6.226048, 1.203322, 15.036049], [7.626654, 3.464625, 14.402085], [6.220105, 5.79401, 13.637827], [7.603054, -0.18485, 13.047791], [6.230697, 2.123338, 12.409373], [7.604483, 4.407997, 11.725862], [6.222285, 6.723373, 11.063437], [7.60535, 0.730037, 10.43819], [6.223974, 3.041349, 9.788489], [7.606617, 5.340817, 9.108462], [6.223705, 7.634108, 8.455435], [7.60559, 1.667352, 7.856843], [6.224196, 3.991077, 7.147863], [7.60559, 6.236469, 6.460123], [6.223653, 0.306252, 5.867154]]}, "relaxed_by_dft_angstrom": {"symbols": ["Ir", "Pd", "Pd", "Pd", "Pd", "Pd", "Pd", "Pd", "Pd", "Pd", "Pd", "Pd", "Pd", "Pd", "Pd", "Pd", "Pd", "Pd", "Pd", "Pd", "Pd", "Pd", "Pd", "Pd", "Pd", "Pd", "Pd", "Pd", "Pd", "Pd", "Pd", "Pd", "Pd", "Pd", "Pd", "Pd", "Pd", "Pd", "Pd", "Pd", "Pd", "Pd", "Pd", "Pd", "Pd", "Pd", "Pd", "Pd", "Pd", "Pd", "Pd", "Pd", "Pd", "Pd", "Pd", "Pd", "Pd", "Pd", "Pd", "Pd", "Pd", "Pd", "Pd", "Pd", "Pd", "Pd", "Pd", "Pd", "Pd", "Pd", "Pd", "Pd", "Pd", "Pd", "Pd", "Pd", "Pd", "Pd", "Pd", "Pd", "Pd", "Pd", "Pd", "Pd", "Pd", "Pd", "Pd", "Pd", "Pd", "Pd", "Pd", "Pd", "Pd", "Pd", "Pd", "Pd"], "cell": [[8.290332, 0.0, 0.0], [0.0, 8.290332, 0.0], [0.0, -0.829033, 21.45435]], "positions": [[0.696214, 4.948328, 16.153376], [2.080728, 0.794982, 17.342377], [0.696214, 3.075592, 17.837348], [2.061816, 5.452514, 18.400655], [0.696214, -0.597833, 19.173039], [2.070734, 1.708828, 19.89362], [0.696214, 4.040657, 20.444599], [2.076769, 6.34221, 21.090695], [0.696214, 1.153808, 0.381541], [2.0777, 3.46761, 0.999151], [0.696214, 5.805148, 1.569783], [2.077959, 8.105961, 2.325932], [0.696214, 2.063555, 3.026641], [2.077162, 4.439973, 3.548239], [0.696214, 6.686919, 4.148157], [2.077036, 2.575436, 5.318012], [2.071771, 7.133145, 15.645373], [0.696214, 1.199186, 15.040331], [2.058347, 3.468985, 14.400919], [0.696214, 5.780477, 13.660296], [2.078997, -0.181513, 13.038949], [0.696214, 2.118188, 12.41052], [2.07915, 4.408981, 11.72638], [0.696214, 6.71241, 11.071349], [2.078537, 0.736007, 10.447724], [0.696214, 3.042213, 9.790064], [2.077077, 5.33737, 9.099861], [0.696214, 7.632928, 8.463578], [2.077322, 1.666127, 7.863489], [0.696214, 3.989396, 7.15047], [2.076947, 6.23645, 6.449773], [0.696214, 0.308365, 5.877492], [3.457946, 4.887033, 16.166902], [4.84138, 0.792946, 17.343228], [3.462806, 3.039823, 17.937834], [4.84138, 5.439713, 18.445829], [3.459381, -0.609848, 19.168399], [4.84138, 1.697002, 19.917078], [3.457463, 4.050437, 20.459066], [4.84138, 6.351566, 21.106075], [3.457358, 1.155014, 0.38747], [4.84138, 3.468584, 1.011471], [3.459399, 5.806249, 1.575536], [4.84138, 8.107137, 2.3339], [3.458617, 2.063747, 3.030653], [4.84138, 4.441865, 3.555975], [3.457596, 6.687737, 4.150542], [4.84138, 2.573499, 5.319185], [4.84138, 7.155179, 15.62122], [3.453245, 1.204009, 15.045178], [4.84138, 3.463812, 14.349033], [3.463344, 5.796148, 13.629053], [4.84138, -0.169835, 13.030777], [3.452536, 2.128815, 12.417532], [4.84138, 4.414823, 11.712188], [3.459774, 6.720281, 11.051493], [4.84138, 0.741276, 10.443366], [3.458898, 3.043939, 9.786666], [4.84138, 5.336182, 9.092535], [3.459637, 7.632947, 8.459173], [4.84138, 1.666361, 7.862528], [3.458631, 3.988967, 7.146808], [4.84138, 6.233629, 6.446523], [3.459778, 0.308848, 5.879323], [6.224814, 4.887033, 16.166902], [7.602032, 0.794982, 17.342377], [6.219954, 3.039823, 17.937834], [7.620944, 5.452514, 18.400655], [6.223379, -0.609848, 19.168399], [7.612027, 1.708828, 19.89362], [6.225298, 4.050437, 20.459066], [7.605991, 6.34221, 21.090695], [6.225402, 1.155014, 0.38747], [7.60506, 3.46761, 0.999151], [6.223361, 5.806249, 1.575536], [7.604801, 8.105961, 2.325932], [6.224143, 2.063747, 3.030653], [7.605598, 4.439973, 3.548239], [6.225164, 6.687737, 4.150542], [7.605724, 2.575436, 5.318012], [7.610989, 7.133145, 15.645373], [6.229515, 1.204009, 15.045178], [7.624413, 3.468985, 14.400919], [6.219416, 5.796148, 13.629053], [7.603763, -0.181513, 13.038949], [6.230224, 2.128815, 12.417532], [7.60361, 4.408981, 11.72638], [6.222986, 6.720281, 11.051493], [7.604223, 0.736007, 10.447724], [6.223862, 3.043939, 9.786666], [7.605683, 5.33737, 9.099861], [6.223123, 7.632947, 8.459173], [7.605438, 1.666127, 7.863489], [6.224129, 3.988967, 7.146808], [7.605813, 6.23645, 6.449773], [6.222982, 0.308848, 5.879323]]}}, {"cell": "Σ9(221) tilt boundary with one Ir", "site": "in place of one Pd, 0.1 Å from site 7, with like sites only 2.76 Å apart, 11 neighbours at 2.66–2.76 Å and the next at 3.86", "energy_from_the_grain_eV": 0.027, "k_mesh": [4, 4, 2], "energy_eV": -675585.7462053018, "stress_GPa": [[1.5979, -0.0, 0.0], [-0.0, 0.4814, 0.0579], [0.0, 0.0579, -0.4871]], "total_site_moment_bohr_magnetons": 0.0, "start_made_by": "relaxation in the learned potential PET-OMat", "start_angstrom": {"symbols": ["Pd", "Pd", "Pd", "Pd", "Pd", "Pd", "Pd", "Pd", "Pd", "Pd", "Pd", "Pd", "Pd", "Pd", "Pd", "Pd", "Pd", "Pd", "Pd", "Pd", "Pd", "Pd", "Pd", "Pd", "Pd", "Pd", "Pd", "Pd", "Pd", "Ir", "Pd", "Pd", "Pd", "Pd", "Pd", "Pd", "Pd", "Pd", "Pd", "Pd", "Pd", "Pd", "Pd", "Pd", "Pd", "Pd", "Pd", "Pd", "Pd", "Pd", "Pd", "Pd", "Pd", "Pd", "Pd", "Pd", "Pd", "Pd", "Pd", "Pd", "Pd", "Pd", "Pd", "Pd", "Pd", "Pd", "Pd", "Pd", "Pd", "Pd", "Pd", "Pd", "Pd", "Pd", "Pd", "Pd", "Pd", "Pd", "Pd", "Pd", "Pd", "Pd", "Pd", "Pd", "Pd", "Pd", "Pd", "Pd", "Pd", "Pd", "Pd", "Pd", "Pd", "Pd", "Pd", "Pd"], "cell": [[8.290332, 0.0, 0.0], [0.0, 8.290332, 0.0], [0.0, -0.829033, 21.45435]], "positions": [[0.696214, 4.893124, 16.164556], [2.077817, 0.82373, 17.328909], [0.696214, 3.058449, 17.946507], [2.078103, 5.445408, 18.449474], [0.696214, -0.603165, 19.149843], [2.0781, 1.68607, 19.912092], [0.696214, 4.034201, 20.475536], [2.078909, 6.348046, 21.091852], [0.696214, 1.14137, 0.395153], [2.078698, 3.44617, 1.011147], [0.696214, 5.800376, 1.564831], [2.07998, 8.094102, 2.3337], [0.696214, 2.036847, 3.05292], [2.079775, 4.431148, 3.524323], [0.696214, 6.666348, 4.135627], [2.048826, 2.655086, 5.359081], [2.078026, 7.166948, 15.631511], [0.696214, 1.230664, 15.02467], [2.076614, 3.475157, 14.337752], [0.696214, 5.804589, 13.636621], [2.078047, -0.16907, 13.033357], [0.696214, 2.126174, 12.368154], [2.079911, 4.426498, 11.711567], [0.696214, 6.734499, 11.055211], [2.079804, 0.727838, 10.419798], [0.696214, 3.051176, 9.778226], [2.069279, 5.342661, 9.090531], [0.696214, 7.6369, 8.426242], [2.068837, 1.675861, 7.847813], [0.696214, 3.965383, 7.235143], [2.051817, 6.153693, 6.434901], [0.696214, 0.30161, 5.842179], [3.459075, 4.892243, 16.166865], [4.84138, 0.824724, 17.331863], [3.459617, 3.059226, 17.95114], [4.84138, 5.445702, 18.451969], [3.459928, -0.601768, 19.152642], [4.84138, 1.688489, 19.916886], [3.460143, 4.036085, 20.48184], [4.84138, 6.350645, 21.096676], [3.46022, 1.144322, 0.400492], [4.84138, 3.449888, 1.020991], [3.461186, 5.804257, 1.576211], [4.84138, 8.099354, 2.344595], [3.455018, 2.040827, 3.06936], [4.84138, 4.430494, 3.543965], [3.459344, 6.663867, 4.158318], [4.84138, 2.603924, 5.336851], [4.84138, 7.166761, 15.636186], [3.459341, 1.233662, 15.030595], [4.84138, 3.476187, 14.342359], [3.460176, 5.805351, 13.639826], [4.84138, -0.17064, 13.041001], [3.460197, 2.118691, 12.389735], [4.84138, 4.421757, 11.716443], [3.456291, 6.724575, 11.050687], [4.84138, 0.720916, 10.427305], [3.464308, 3.036207, 9.797933], [4.84138, 5.343362, 9.110168], [3.451074, 7.6358, 8.426298], [4.84138, 1.654902, 7.853113], [3.452924, 3.9843, 7.181996], [4.84138, 6.233178, 6.455366], [3.443483, 0.317659, 5.847203], [6.223685, 4.892243, 16.166865], [7.604944, 0.82373, 17.328909], [6.223143, 3.059226, 17.95114], [7.604657, 5.445408, 18.449474], [6.222832, -0.601768, 19.152642], [7.60466, 1.68607, 19.912092], [6.222617, 4.036085, 20.48184], [7.603852, 6.348046, 21.091852], [6.22254, 1.144322, 0.400492], [7.604062, 3.44617, 1.011147], [6.221574, 5.804257, 1.576211], [7.602781, 8.094102, 2.3337], [6.227743, 2.040827, 3.06936], [7.602985, 4.431148, 3.524323], [6.223416, 6.663867, 4.158318], [7.633934, 2.655086, 5.359081], [7.604734, 7.166948, 15.631511], [6.223419, 1.233662, 15.030595], [7.606146, 3.475157, 14.337752], [6.222584, 5.805351, 13.639826], [7.604713, -0.16907, 13.033357], [6.222563, 2.118691, 12.389735], [7.602849, 4.426498, 11.711567], [6.226469, 6.724575, 11.050687], [7.602957, 0.727838, 10.419798], [6.218452, 3.036207, 9.797933], [7.613482, 5.342661, 9.090531], [6.231686, 7.6358, 8.426298], [7.613923, 1.675861, 7.847813], [6.229837, 3.9843, 7.181996], [7.630944, 6.153693, 6.434901], [6.239278, 0.317659, 5.847203]]}, "relaxed_by_dft_angstrom": {"symbols": ["Pd", "Pd", "Pd", "Pd", "Pd", "Pd", "Pd", "Pd", "Pd", "Pd", "Pd", "Pd", "Pd", "Pd", "Pd", "Pd", "Pd", "Pd", "Pd", "Pd", "Pd", "Pd", "Pd", "Pd", "Pd", "Pd", "Pd", "Pd", "Pd", "Ir", "Pd", "Pd", "Pd", "Pd", "Pd", "Pd", "Pd", "Pd", "Pd", "Pd", "Pd", "Pd", "Pd", "Pd", "Pd", "Pd", "Pd", "Pd", "Pd", "Pd", "Pd", "Pd", "Pd", "Pd", "Pd", "Pd", "Pd", "Pd", "Pd", "Pd", "Pd", "Pd", "Pd", "Pd", "Pd", "Pd", "Pd", "Pd", "Pd", "Pd", "Pd", "Pd", "Pd", "Pd", "Pd", "Pd", "Pd", "Pd", "Pd", "Pd", "Pd", "Pd", "Pd", "Pd", "Pd", "Pd", "Pd", "Pd", "Pd", "Pd", "Pd", "Pd", "Pd", "Pd", "Pd", "Pd"], "cell": [[8.290332, 0.0, 0.0], [0.0, 8.290332, 0.0], [0.0, -0.829033, 21.45435]], "positions": [[0.696214, 4.895476, 16.164189], [2.077391, 0.805271, 17.333652], [0.696214, 3.047269, 17.94005], [2.078226, 5.432054, 18.448421], [0.696214, -0.613836, 19.153556], [2.078133, 1.683021, 19.913222], [0.696214, 4.030133, 20.472171], [2.079045, 6.345359, 21.095147], [0.696214, 1.14441, 0.392415], [2.078745, 3.448793, 1.015854], [0.696214, 5.801486, 1.563068], [2.079486, 8.103008, 2.330336], [0.696214, 2.048623, 3.055772], [2.082602, 4.440623, 3.531567], [0.696214, 6.678389, 4.132203], [2.053348, 2.651255, 5.358935], [2.077763, 7.165058, 15.620338], [0.696214, 1.227811, 15.028421], [2.077003, 3.475746, 14.341045], [0.696214, 5.806918, 13.631909], [2.07847, -0.168097, 13.026917], [0.696214, 2.128833, 12.375337], [2.079809, 4.426677, 11.714442], [0.696214, 6.729916, 11.045317], [2.079443, 0.732993, 10.42768], [0.696214, 3.05206, 9.781277], [2.068789, 5.338986, 9.084568], [0.696214, 7.63591, 8.427994], [2.069729, 1.677059, 7.853372], [0.696214, 3.972038, 7.222494], [2.056037, 6.163499, 6.427916], [0.696214, 0.310999, 5.847562], [3.458345, 4.89491, 16.167667], [4.84138, 0.807158, 17.336402], [3.459149, 3.047596, 17.944883], [4.84138, 5.431559, 18.450553], [3.460066, -0.612504, 19.155144], [4.84138, 1.685403, 19.918243], [3.460212, 4.031052, 20.478703], [4.84138, 6.347256, 21.099056], [3.459802, 1.14676, 0.396148], [4.84138, 3.451439, 1.026664], [3.4605, 5.804296, 1.574252], [4.84138, 8.107413, 2.335414], [3.453781, 2.047694, 3.073063], [4.84138, 4.437446, 3.552788], [3.460244, 6.682721, 4.150021], [4.84138, 2.597154, 5.337269], [4.84138, 7.163896, 15.627116], [3.459543, 1.231193, 15.036887], [4.84138, 3.477184, 14.348327], [3.459876, 5.805415, 13.635027], [4.84138, -0.172575, 13.036591], [3.460043, 2.121784, 12.398532], [4.84138, 4.420331, 11.720759], [3.456142, 6.720341, 11.042319], [4.84138, 0.72728, 10.438498], [3.464723, 3.037937, 9.795423], [4.84138, 5.342909, 9.104378], [3.451123, 7.63732, 8.435363], [4.84138, 1.65543, 7.859096], [3.455328, 3.988819, 7.17668], [4.84138, 6.24161, 6.447165], [3.440966, 0.318441, 5.857976], [6.224416, 4.89491, 16.167667], [7.605369, 0.805271, 17.333652], [6.223611, 3.047596, 17.944883], [7.604534, 5.432054, 18.448421], [6.222694, -0.612504, 19.155144], [7.604627, 1.683021, 19.913222], [6.222548, 4.031052, 20.478703], [7.603715, 6.345359, 21.095147], [6.222958, 1.14676, 0.396148], [7.604015, 3.448793, 1.015854], [6.22226, 5.804296, 1.574252], [7.603274, 8.103008, 2.330336], [6.228979, 2.047694, 3.073063], [7.600158, 4.440623, 3.531567], [6.222516, 6.682721, 4.150021], [7.629412, 2.651255, 5.358935], [7.604997, 7.165058, 15.620338], [6.223217, 1.231193, 15.036887], [7.605757, 3.475746, 14.341045], [6.222884, 5.805415, 13.635027], [7.60429, -0.168097, 13.026917], [6.222717, 2.121784, 12.398532], [7.602952, 4.426677, 11.714442], [6.226619, 6.720341, 11.042319], [7.603317, 0.732993, 10.42768], [6.218037, 3.037937, 9.795423], [7.613971, 5.338986, 9.084568], [6.231637, 7.63732, 8.435363], [7.613032, 1.677059, 7.853372], [6.227432, 3.988819, 7.17668], [7.626723, 6.163499, 6.427916], [6.241794, 0.318441, 5.857976]]}}, {"cell": "Σ9(221) tilt boundary with one Ir", "site": "in place of one Pd, 0.0 Å from site 9, with like sites only 2.75 Å apart, 12 neighbours at 2.70–2.81 Å and the next at 3.85", "energy_from_the_grain_eV": 0.033, "k_mesh": [4, 4, 2], "energy_eV": -675585.7394416997, "stress_GPa": [[1.5126, -0.0, 0.0], [-0.0, 0.4019, 0.075], [0.0, 0.075, -0.4107]], "total_site_moment_bohr_magnetons": 0.0, "start_made_by": "relaxation in the learned potential PET-OMat", "start_angstrom": {"symbols": ["Pd", "Pd", "Pd", "Pd", "Pd", "Pd", "Pd", "Pd", "Pd", "Pd", "Pd", "Pd", "Pd", "Pd", "Pd", "Pd", "Pd", "Pd", "Pd", "Pd", "Pd", "Pd", "Pd", "Pd", "Pd", "Pd", "Pd", "Pd", "Pd", "Pd", "Pd", "Pd", "Pd", "Pd", "Pd", "Pd", "Pd", "Pd", "Pd", "Pd", "Pd", "Pd", "Pd", "Pd", "Pd", "Pd", "Pd", "Pd", "Pd", "Pd", "Pd", "Pd", "Pd", "Pd", "Pd", "Pd", "Pd", "Pd", "Pd", "Pd", "Pd", "Pd", "Pd", "Pd", "Pd", "Pd", "Pd", "Pd", "Pd", "Pd", "Pd", "Ir", "Pd", "Pd", "Pd", "Pd", "Pd", "Pd", "Pd", "Pd", "Pd", "Pd", "Pd", "Pd", "Pd", "Pd", "Pd", "Pd", "Pd", "Pd", "Pd", "Pd", "Pd", "Pd", "Pd", "Pd"], "cell": [[8.290332, 0.0, 0.0], [0.0, 8.290332, 0.0], [0.0, -0.829033, 21.45435]], "positions": [[0.691096, 4.904062, 16.174065], [2.071562, 0.809475, 17.347702], [0.697425, 3.056905, 17.94291], [2.082508, 5.4395, 18.445192], [0.684935, -0.616196, 19.188003], [2.073745, 1.692175, 19.913507], [0.68567, 4.053968, 20.479086], [2.065091, 6.334276, 21.100846], [0.684078, 1.107743, 0.380467], [2.07134, 3.436069, 1.003569], [0.68459, 5.798875, 1.563587], [2.082623, 8.087537, 2.346677], [0.69475, 2.029553, 3.031775], [2.078015, 4.42601, 3.529483], [0.693845, 6.656147, 4.157076], [2.075132, 2.58111, 5.314978], [2.079324, 7.16877, 15.634673], [0.697372, 1.237774, 15.039632], [2.076667, 3.478827, 14.342809], [0.696284, 5.805438, 13.640681], [2.077512, -0.164683, 13.040951], [0.69604, 2.127568, 12.392226], [2.077847, 4.425647, 11.708816], [0.696413, 6.736035, 11.06308], [2.077679, 0.743563, 10.429532], [0.696026, 3.052444, 9.781012], [2.078127, 5.350732, 9.100489], [0.695978, 7.644417, 8.453383], [2.077813, 1.674386, 7.849195], [0.696207, 3.998902, 7.144383], [2.077257, 6.24432, 6.460979], [0.696304, 0.308003, 5.858661], [3.459658, 4.89306, 16.16299], [4.847754, 0.809475, 17.347702], [3.459658, 3.051096, 17.941722], [4.836808, 5.4395, 18.445192], [3.459658, -0.614199, 19.15926], [4.845571, 1.692175, 19.913507], [3.459658, 4.030325, 20.478527], [4.854225, 6.334276, 21.100846], [3.459658, 1.131013, 0.392221], [4.847976, 3.436069, 1.003569], [3.459658, 5.798204, 1.580155], [4.836693, 8.087537, 2.346677], [3.459658, 2.04506, 3.031461], [4.841301, 4.42601, 3.529483], [3.459658, 6.654434, 4.164941], [4.844184, 2.58111, 5.314978], [4.839992, 7.16877, 15.634673], [3.459658, 1.235551, 15.036788], [4.842649, 3.478827, 14.342809], [3.459658, 5.805678, 13.637776], [4.841804, -0.164683, 13.040951], [3.459658, 2.126977, 12.389677], [4.841469, 4.425647, 11.708816], [3.459658, 6.73682, 11.061965], [4.841637, 0.743563, 10.429532], [3.459658, 3.052789, 9.779667], [4.841189, 5.350732, 9.100489], [3.459658, 7.645467, 8.452873], [4.841503, 1.674386, 7.849195], [3.459658, 3.998823, 7.14212], [4.842059, 6.24432, 6.460979], [3.459658, 0.312155, 5.85826], [6.22822, 4.904062, 16.174065], [7.604824, 0.814328, 17.342301], [6.221891, 3.056905, 17.94291], [7.604824, 5.447322, 18.481324], [6.234381, -0.616196, 19.188003], [7.604824, 1.698943, 19.909937], [6.233646, 4.053968, 20.479086], [7.604824, 6.325723, 21.091483], [6.235238, 1.107743, 0.380467], [7.604824, 3.432793, 1.009334], [6.234726, 5.798875, 1.563587], [7.604824, 8.067416, 2.302454], [6.224566, 2.029553, 3.031775], [7.604824, 4.415706, 3.539443], [6.225471, 6.656147, 4.157076], [7.604824, 2.577074, 5.319584], [7.604824, 7.173642, 15.629949], [6.221944, 1.237774, 15.039632], [7.604824, 3.480463, 14.347316], [6.223032, 5.805438, 13.640681], [7.604824, -0.163522, 13.040307], [6.223276, 2.127568, 12.392226], [7.604824, 4.425367, 11.710321], [6.222903, 6.736035, 11.06308], [7.604824, 0.74333, 10.430455], [6.22329, 3.052444, 9.781012], [7.604824, 5.350831, 9.10132], [6.223338, 7.644417, 8.453383], [7.604824, 1.673644, 7.851091], [6.223109, 3.998902, 7.144383], [7.604824, 6.242475, 6.459179], [6.223012, 0.308003, 5.858661]]}, "relaxed_by_dft_angstrom": {"symbols": ["Pd", "Pd", "Pd", "Pd", "Pd", "Pd", "Pd", "Pd", "Pd", "Pd", "Pd", "Pd", "Pd", "Pd", "Pd", "Pd", "Pd", "Pd", "Pd", "Pd", "Pd", "Pd", "Pd", "Pd", "Pd", "Pd", "Pd", "Pd", "Pd", "Pd", "Pd", "Pd", "Pd", "Pd", "Pd", "Pd", "Pd", "Pd", "Pd", "Pd", "Pd", "Pd", "Pd", "Pd", "Pd", "Pd", "Pd", "Pd", "Pd", "Pd", "Pd", "Pd", "Pd", "Pd", "Pd", "Pd", "Pd", "Pd", "Pd", "Pd", "Pd", "Pd", "Pd", "Pd", "Pd", "Pd", "Pd", "Pd", "Pd", "Pd", "Pd", "Ir", "Pd", "Pd", "Pd", "Pd", "Pd", "Pd", "Pd", "Pd", "Pd", "Pd", "Pd", "Pd", "Pd", "Pd", "Pd", "Pd", "Pd", "Pd", "Pd", "Pd", "Pd", "Pd", "Pd", "Pd"], "cell": [[8.290332, 0.0, 0.0], [0.0, 8.290332, 0.0], [0.0, -0.829033, 21.45435]], "positions": [[0.690034, 4.911351, 16.174699], [2.069891, 0.782223, 17.355751], [0.697635, 3.041906, 17.928811], [2.083466, 5.419458, 18.449004], [0.687406, -0.631052, 19.192039], [2.073239, 1.693158, 19.910403], [0.687305, 4.046893, 20.474086], [2.069096, 6.331248, 21.10605], [0.684823, 1.113214, 0.377111], [2.070041, 3.437106, 1.007589], [0.682879, 5.800024, 1.560697], [2.083156, 8.094496, 2.33963], [0.696203, 2.038522, 3.035684], [2.077036, 4.436725, 3.534103], [0.694619, 6.673628, 4.152209], [2.075093, 2.584961, 5.317215], [2.079527, 7.168976, 15.617222], [0.697928, 1.239967, 15.051026], [2.076244, 3.482371, 14.348557], [0.696569, 5.806444, 13.632128], [2.077763, -0.160388, 13.036324], [0.696097, 2.132917, 12.40207], [2.078014, 4.424128, 11.710879], [0.696379, 6.731431, 11.053324], [2.077923, 0.748399, 10.44056], [0.696177, 3.052708, 9.7797], [2.077773, 5.347572, 9.093658], [0.696209, 7.644319, 8.459001], [2.077671, 1.67422, 7.856049], [0.69624, 3.999018, 7.14423], [2.076581, 6.247059, 6.452594], [0.696355, 0.312933, 5.869391], [3.459658, 4.902356, 16.162411], [4.849425, 0.782223, 17.355751], [3.459658, 3.035926, 17.923462], [4.83585, 5.419458, 18.449004], [3.459658, -0.626257, 19.163445], [4.846077, 1.693158, 19.910403], [3.459658, 4.022495, 20.473623], [4.85022, 6.331248, 21.10605], [3.459658, 1.138781, 0.388197], [4.849275, 3.437106, 1.007589], [3.459658, 5.794126, 1.578478], [4.83616, 8.094496, 2.33963], [3.459658, 2.053506, 3.038037], [4.84228, 4.436725, 3.534103], [3.459658, 6.674377, 4.160063], [4.844223, 2.584961, 5.317215], [4.839789, 7.168976, 15.617222], [3.459658, 1.239316, 15.050257], [4.843072, 3.482371, 14.348557], [3.459658, 5.807516, 13.628805], [4.841553, -0.160388, 13.036324], [3.459658, 2.132288, 12.399717], [4.841302, 4.424128, 11.710879], [3.459658, 6.731838, 11.051516], [4.841393, 0.748399, 10.44056], [3.459658, 3.053152, 9.778067], [4.841543, 5.347572, 9.093658], [3.459658, 7.64495, 8.457392], [4.841645, 1.67422, 7.856049], [3.459658, 4.000321, 7.142323], [4.842735, 6.247059, 6.452594], [3.459658, 0.318386, 5.869428], [6.229282, 4.911351, 16.174699], [7.604824, 0.787427, 17.349342], [6.221681, 3.041906, 17.928811], [7.604824, 5.435809, 18.476444], [6.23191, -0.631052, 19.192039], [7.604824, 1.693798, 19.908735], [6.232011, 4.046893, 20.474086], [7.604824, 6.324778, 21.09556], [6.234493, 1.113214, 0.377111], [7.604824, 3.436147, 1.011064], [6.236437, 5.800024, 1.560697], [7.604824, 8.075573, 2.300612], [6.223113, 2.038522, 3.035684], [7.604824, 4.426271, 3.5437], [6.224697, 6.673628, 4.152209], [7.604824, 2.579229, 5.320968], [7.604824, 7.17287, 15.61096], [6.221388, 1.239967, 15.051026], [7.604824, 3.483086, 14.351884], [6.222747, 5.806444, 13.632128], [7.604824, -0.160762, 13.035345], [6.223219, 2.132917, 12.40207], [7.604824, 4.424108, 11.71268], [6.222937, 6.731431, 11.053324], [7.604824, 0.748379, 10.442343], [6.223139, 3.052708, 9.7797], [7.604824, 5.346992, 9.094515], [6.223107, 7.644319, 8.459001], [7.604824, 1.672869, 7.858245], [6.223076, 3.999018, 7.14423], [7.604824, 6.245965, 6.453843], [6.222961, 0.312933, 5.869391]]}}, {"cell": "clean Σ5(100) twist boundary", "k_mesh": [4, 4, 2], "energy_eV": -698565.9906423743, "stress_GPa": [[2.1605, 0.0, -0.0], [0.0, 2.1605, -0.0], [-0.0, -0.0, -0.3227]], "total_site_moment_bohr_magnetons": 0.0, "start_made_by": "relaxation in the learned potential PET-OMat", "start_angstrom": {"symbols": ["Pd", "Pd", "Pd", "Pd", "Pd", "Pd", "Pd", "Pd", "Pd", "Pd", "Pd", "Pd", "Pd", "Pd", "Pd", "Pd", "Pd", "Pd", "Pd", "Pd", "Pd", "Pd", "Pd", "Pd", "Pd", "Pd", "Pd", "Pd", "Pd", "Pd", "Pd", "Pd", "Pd", "Pd", "Pd", "Pd", "Pd", "Pd", "Pd", "Pd", "Pd", "Pd", "Pd", "Pd", "Pd", "Pd", "Pd", "Pd", "Pd", "Pd", "Pd", "Pd", "Pd", "Pd", "Pd", "Pd", "Pd", "Pd", "Pd", "Pd", "Pd", "Pd", "Pd", "Pd", "Pd", "Pd", "Pd", "Pd", "Pd", "Pd", "Pd", "Pd", "Pd", "Pd", "Pd", "Pd", "Pd", "Pd", "Pd", "Pd", "Pd", "Pd", "Pd", "Pd", "Pd", "Pd", "Pd", "Pd", "Pd", "Pd", "Pd", "Pd", "Pd", "Pd", "Pd", "Pd", "Pd", "Pd", "Pd", "Pd"], "cell": [[8.290332, -2.763444, 0.0], [2.763444, 8.290332, 0.0], [0.0, 0.0, 20.149965]], "positions": [[8.56476, 2.975949, 16.29639], [3.108449, 2.921573, 16.29639], [2.983496, 5.668816, 16.29639], [0.290629, 0.087552, 16.29639], [8.57286, 0.150028, 16.052648], [9.954582, 4.295194, 18.255777], [4.441888, 4.322598, 18.193083], [7.218542, 1.517556, 18.193083], [1.636847, 1.545944, 18.193083], [1.650056, 4.267791, 18.193083], [0.291042, 0.158407, 0.010565], [8.57286, 0.150028, 0.010565], [8.564347, 2.905094, 0.010565], [3.037594, 2.921986, 0.010565], [3.054351, 5.668403, 0.010565], [1.636847, 1.545944, 1.978013], [1.650056, 4.267791, 1.978013], [9.954582, 4.295194, 1.915319], [4.441888, 4.322598, 1.978013], [7.218542, 1.517556, 1.978013], [3.108449, 2.921573, 3.874706], [2.983496, 5.668816, 3.874706], [5.817517, 2.850996, 3.874706], [8.57286, 0.150028, 4.118448], [8.56476, 2.975949, 3.874706], [8.25255, 2.039318, 13.949689], [2.171818, 3.233783, 13.949689], [9.954582, 4.295194, 14.193431], [6.683571, -0.170282, 13.949689], [0.602839, 1.024183, 13.949689], [1.945682, 5.154667, 12.052995], [4.146263, 3.435722, 12.052995], [6.331666, 1.813182, 12.052995], [8.57286, 0.150028, 11.990302], [8.050611, 4.013763, 12.052995], [6.626639, -0.1281, 10.085548], [0.560657, 0.967251, 10.085548], [8.294732, 2.09625, 10.085548], [2.22875, 3.191601, 10.085548], [9.954582, 4.295194, 10.085548], [8.57286, 0.150028, 8.180794], [2.523723, 1.250319, 8.118101], [1.945682, 5.154667, 8.118101], [4.146263, 3.435722, 8.118101], [6.331666, 1.813182, 8.118101], [2.171818, 3.233783, 6.221407], [9.954582, 4.295194, 5.977665], [6.683571, -0.170282, 6.221407], [0.602839, 1.024183, 6.221407], [8.25255, 2.039318, 6.221407], [3.037872, 0.212505, 16.29639], [8.635337, 5.685017, 16.29639], [5.74694, 0.141928, 16.29639], [5.817517, 2.850996, 16.29639], [5.809416, 5.676916, 16.052648], [4.427694, 1.53175, 18.255777], [7.205332, -1.20429, 18.193083], [4.455098, 7.044445, 18.193083], [7.163735, 4.309388, 18.193083], [4.4135, -1.259097, 18.193083], [5.81793, 2.921851, 0.010565], [5.809416, 5.676916, 0.010565], [3.037459, 0.14165, 0.010565], [8.564482, 5.68543, 0.010565], [5.817795, 0.141515, 0.010565], [7.163735, 4.309388, 1.978013], [4.4135, -1.259097, 1.978013], [4.427694, 1.53175, 1.915319], [7.205332, -1.20429, 1.978013], [4.455098, 7.044445, 1.978013], [8.635337, 5.685017, 3.874706], [5.74694, 0.141928, 3.874706], [0.290629, 0.087552, 3.874706], [5.809416, 5.676916, 4.118448], [3.037872, 0.212505, 3.874706], [2.725662, -0.724126, 13.949689], [7.698706, 5.997227, 13.949689], [4.427694, 1.53175, 14.193431], [3.920127, 5.356606, 13.949689], [6.129727, 3.787627, 13.949689], [4.709126, -0.372221, 12.052995], [6.909707, -2.091166, 12.052995], [3.568222, 7.34007, 12.052995], [5.809416, 5.676916, 11.990302], [2.523723, 1.250319, 12.052995], [3.863195, 5.398788, 10.085548], [6.087545, 3.730695, 10.085548], [2.767844, -0.667194, 10.085548], [7.755638, 5.955045, 10.085548], [4.427694, 1.53175, 10.085548], [5.809416, 5.676916, 8.180794], [8.050611, 4.013763, 8.118101], [4.709126, -0.372221, 8.118101], [6.909707, -2.091166, 8.118101], [3.568222, 7.34007, 8.118101], [7.698706, 5.997227, 6.221407], [4.427694, 1.53175, 5.977665], [3.920127, 5.356606, 6.221407], [6.129727, 3.787627, 6.221407], [2.725662, -0.724126, 6.221407]]}, "relaxed_by_dft_angstrom": {"symbols": ["Pd", "Pd", "Pd", "Pd", "Pd", "Pd", "Pd", "Pd", "Pd", "Pd", "Pd", "Pd", "Pd", "Pd", "Pd", "Pd", "Pd", "Pd", "Pd", "Pd", "Pd", "Pd", "Pd", "Pd", "Pd", "Pd", "Pd", "Pd", "Pd", "Pd", "Pd", "Pd", "Pd", "Pd", "Pd", "Pd", "Pd", "Pd", "Pd", "Pd", "Pd", "Pd", "Pd", "Pd", "Pd", "Pd", "Pd", "Pd", "Pd", "Pd", "Pd", "Pd", "Pd", "Pd", "Pd", "Pd", "Pd", "Pd", "Pd", "Pd", "Pd", "Pd", "Pd", "Pd", "Pd", "Pd", "Pd", "Pd", "Pd", "Pd", "Pd", "Pd", "Pd", "Pd", "Pd", "Pd", "Pd", "Pd", "Pd", "Pd", "Pd", "Pd", "Pd", "Pd", "Pd", "Pd", "Pd", "Pd", "Pd", "Pd", "Pd", "Pd", "Pd", "Pd", "Pd", "Pd", "Pd", "Pd", "Pd", "Pd"], "cell": [[8.290332, -2.763444, 0.0], [2.763444, 8.290332, 0.0], [0.0, 0.0, 20.149965]], "positions": [[8.561936, 2.984952, 16.293233], [3.117452, 2.924397, 16.293233], [2.974493, 5.665992, 16.293233], [0.293453, 0.078549, 16.293233], [8.57286, 0.150028, 16.050389], [9.954582, 4.295194, 18.257148], [4.439693, 4.324836, 18.194437], [7.22078, 1.519752, 18.194437], [1.634609, 1.543749, 18.194437], [1.652252, 4.265553, 18.194437], [0.287101, 0.160391, 0.010565], [8.57286, 0.150028, 0.010565], [8.568288, 2.90311, 0.010565], [3.03561, 2.918045, 0.010565], [3.056334, 5.672344, 0.010565], [1.634609, 1.543749, 1.976659], [1.652252, 4.265553, 1.976659], [9.954582, 4.295194, 1.913948], [4.439693, 4.324836, 1.976659], [7.22078, 1.519752, 1.976659], [3.117452, 2.924397, 3.877863], [2.974493, 5.665992, 3.877863], [5.820341, 2.841993, 3.877863], [8.57286, 0.150028, 4.120707], [8.561936, 2.984952, 3.877863], [8.244889, 2.03381, 13.952845], [2.16631, 3.241444, 13.952845], [9.954582, 4.295194, 14.19569], [6.689079, -0.177943, 13.952845], [0.6105, 1.029691, 13.952845], [1.948781, 5.15514, 12.051642], [4.143164, 3.435249, 12.051642], [6.331193, 1.816281, 12.051642], [8.57286, 0.150028, 11.988931], [8.051084, 4.010664, 12.051642], [6.627417, -0.123757, 10.085548], [0.556313, 0.968029, 10.085548], [8.299075, 2.095472, 10.085548], [2.227972, 3.187257, 10.085548], [9.954582, 4.295194, 10.085548], [8.57286, 0.150028, 8.182165], [2.524196, 1.24722, 8.119454], [1.948781, 5.15514, 8.119454], [4.143164, 3.435249, 8.119454], [6.331193, 1.816281, 8.119454], [2.16631, 3.241444, 6.21825], [9.954582, 4.295194, 5.975406], [6.689079, -0.177943, 6.21825], [0.6105, 1.029691, 6.21825], [8.244889, 2.03381, 6.21825], [3.035048, 0.221508, 16.293233], [8.64434, 5.687841, 16.293233], [5.737937, 0.139104, 16.293233], [5.820341, 2.841993, 16.293233], [5.809416, 5.676916, 16.050389], [4.427694, 1.53175, 18.257148], [7.203137, -1.202052, 18.194437], [4.457336, 7.04664, 18.194437], [7.161497, 4.307193, 18.194437], [4.415696, -1.261335, 18.194437], [5.813989, 2.923835, 0.010565], [5.809416, 5.676916, 0.010565], [3.0414, 0.139666, 0.010565], [8.562498, 5.681489, 0.010565], [5.819778, 0.145456, 0.010565], [7.161497, 4.307193, 1.976659], [4.415696, -1.261335, 1.976659], [4.427694, 1.53175, 1.913948], [7.203137, -1.202052, 1.976659], [4.457336, 7.04664, 1.976659], [8.64434, 5.687841, 3.877863], [5.737937, 0.139104, 3.877863], [0.293453, 0.078549, 3.877863], [5.809416, 5.676916, 4.120707], [3.035048, 0.221508, 3.877863], [2.718001, -0.729634, 13.952845], [7.693198, 6.004888, 13.952845], [4.427694, 1.53175, 14.19569], [3.925635, 5.348945, 13.952845], [6.137388, 3.793135, 13.952845], [4.712225, -0.371748, 12.051642], [6.906608, -2.091639, 12.051642], [3.567749, 7.343169, 12.051642], [5.809416, 5.676916, 11.988931], [2.524196, 1.24722, 12.051642], [3.863973, 5.403131, 10.085548], [6.083201, 3.731473, 10.085548], [2.772187, -0.667972, 10.085548], [7.75486, 5.950701, 10.085548], [4.427694, 1.53175, 10.085548], [5.809416, 5.676916, 8.182165], [8.051084, 4.010664, 8.119454], [4.712225, -0.371748, 8.119454], [6.906608, -2.091639, 8.119454], [3.567749, 7.343169, 8.119454], [7.693198, 6.004888, 6.21825], [4.427694, 1.53175, 5.975406], [3.925635, 5.348945, 6.21825], [6.137388, 3.793135, 6.21825], [2.718001, -0.729634, 6.21825]]}}, {"cell": "Σ5(100) twist boundary with one Ir", "site": "in place of one Pd, 0.0 Å from site 4, 12 neighbours at 2.71–2.77 Å and the next at 3.83", "energy_from_the_grain_eV": -0.033, "k_mesh": [4, 4, 2], "energy_eV": -703528.6013834926, "stress_GPa": [[2.3019, 0.0, -0.0], [0.0, 2.3019, -0.0], [-0.0, -0.0, -0.1722]], "total_site_moment_bohr_magnetons": 0.0, "start_made_by": "relaxation in the learned potential PET-OMat", "start_angstrom": {"symbols": ["Pd", "Pd", "Pd", "Pd", "Pd", "Pd", "Pd", "Pd", "Pd", "Pd", "Pd", "Pd", "Pd", "Pd", "Pd", "Pd", "Pd", "Pd", "Pd", "Pd", "Pd", "Pd", "Pd", "Pd", "Pd", "Pd", "Pd", "Pd", "Pd", "Pd", "Pd", "Pd", "Pd", "Pd", "Pd", "Pd", "Pd", "Pd", "Pd", "Pd", "Pd", "Pd", "Pd", "Pd", "Pd", "Pd", "Pd", "Pd", "Pd", "Pd", "Pd", "Pd", "Pd", "Pd", "Pd", "Ir", "Pd", "Pd", "Pd", "Pd", "Pd", "Pd", "Pd", "Pd", "Pd", "Pd", "Pd", "Pd", "Pd", "Pd", "Pd", "Pd", "Pd", "Pd", "Pd", "Pd", "Pd", "Pd", "Pd", "Pd", "Pd", "Pd", "Pd", "Pd", "Pd", "Pd", "Pd", "Pd", "Pd", "Pd", "Pd", "Pd", "Pd", "Pd", "Pd", "Pd", "Pd", "Pd", "Pd", "Pd"], "cell": [[8.290332, -2.763444, 0.0], [2.763444, 8.290332, 0.0], [0.0, 0.0, 20.149965]], "positions": [[8.546915, 3.0003, 16.297486], [3.114922, 2.911799, 16.318556], [2.963331, 5.653723, 16.297486], [0.309908, 0.070138, 16.297486], [8.573577, 0.153497, 16.059707], [9.955299, 4.298663, 18.258082], [4.435042, 4.298719, 18.204145], [7.191911, 1.528588, 18.204145], [1.664911, 1.54185, 18.204145], [1.623966, 4.274928, 18.198991], [0.295296, 0.157369, 0.012055], [8.573577, 0.153497, 0.012128], [8.561527, 2.913069, 0.012055], [3.049737, 2.905849, -0.005396], [3.05056, 5.668335, 0.012055], [1.637182, 1.544224, 1.977641], [1.654896, 4.263287, 1.968544], [9.955299, 4.298663, 1.91575], [4.437417, 4.326449, 1.977641], [7.219641, 1.526214, 1.977641], [3.1148, 2.92731, 3.882212], [2.969952, 5.66508, 3.878556], [5.820502, 2.848831, 3.882212], [8.573577, 0.153497, 4.119326], [8.558273, 2.993679, 3.878556], [8.248297, 2.030087, 13.961331], [2.177514, 3.245423, 13.967301], [9.955299, 4.298663, 14.203551], [6.679309, -0.174985, 13.967301], [0.608526, 1.040351, 13.961331], [1.951695, 5.157492, 12.061914], [4.146689, 3.439624, 12.058536], [6.332817, 1.816942, 12.058536], [8.573577, 0.153497, 11.996782], [8.050684, 4.011936, 12.061914], [6.627305, -0.121008, 10.091042], [0.556106, 0.972007, 10.092654], [8.300716, 2.098431, 10.092654], [2.229518, 3.191445, 10.091042], [9.955299, 4.298663, 10.095466], [8.573577, 0.153497, 8.187483], [2.524606, 1.250344, 8.124121], [1.949803, 5.159475, 8.124735], [4.143536, 3.439024, 8.124121], [6.332217, 1.820094, 8.124121], [2.165539, 3.244834, 6.222748], [9.955299, 4.298663, 5.978379], [6.691284, -0.174396, 6.222748], [0.610468, 1.032407, 6.219998], [8.246355, 2.038031, 6.219998], [3.051831, 0.22173, 16.318556], [8.656936, 5.707047, 16.297486], [5.741901, 0.158639, 16.318556], [5.804991, 2.848709, 16.318556], [5.810133, 5.680385, 16.059707], [4.428411, 1.535219, 18.248453], [7.232857, -1.20449, 18.198991], [4.452146, 7.021105, 18.198991], [7.16812, 4.339665, 18.198991], [4.421781, -1.228281, 18.204145], [5.799041, 2.913894, -0.005396], [5.810133, 5.680385, 0.012128], [3.057781, 0.156544, -0.005396], [8.569706, 5.692436, 0.012055], [5.807085, 0.164589, -0.005396], [7.156479, 4.308734, 1.968544], [4.419406, -1.25601, 1.977641], [4.428411, 1.535219, 1.929125], [7.201926, -1.192849, 1.968544], [4.463787, 7.052036, 1.968544], [8.650315, 5.69569, 3.878556], [5.742023, 0.143128, 3.882212], [0.29855, 0.076759, 3.878556], [5.810133, 5.680385, 4.119326], [3.036321, 0.221607, 3.882212], [2.718207, -0.715679, 13.967301], [7.686724, 6.005665, 13.961331], [4.428411, 1.535219, 14.200096], [3.933543, 5.355105, 13.961331], [6.138616, 3.786117, 13.967301], [4.710134, -0.369186, 12.058536], [6.905128, -2.087054, 12.061914], [3.569583, 7.348834, 12.061914], [5.810133, 5.680385, 11.996782], [2.524006, 1.253497, 12.058536], [3.8652, 5.407524, 10.092654], [6.084638, 3.734112, 10.091042], [2.772184, -0.663674, 10.091042], [7.755067, 5.953245, 10.092654], [4.428411, 1.535219, 10.091789], [5.810133, 5.680385, 8.187483], [8.052667, 4.013828, 8.124735], [4.713287, -0.368586, 8.124121], [6.90702, -2.089036, 8.124735], [3.5676, 7.346943, 8.124735], [7.694667, 6.007607, 6.219998], [4.428411, 1.535219, 5.978955], [3.9256, 5.353163, 6.219998], [6.138027, 3.798091, 6.222748], [2.718796, -0.727653, 6.222748]]}, "relaxed_by_dft_angstrom": {"symbols": ["Pd", "Pd", "Pd", "Pd", "Pd", "Pd", "Pd", "Pd", "Pd", "Pd", "Pd", "Pd", "Pd", "Pd", "Pd", "Pd", "Pd", "Pd", "Pd", "Pd", "Pd", "Pd", "Pd", "Pd", "Pd", "Pd", "Pd", "Pd", "Pd", "Pd", "Pd", "Pd", "Pd", "Pd", "Pd", "Pd", "Pd", "Pd", "Pd", "Pd", "Pd", "Pd", "Pd", "Pd", "Pd", "Pd", "Pd", "Pd", "Pd", "Pd", "Pd", "Pd", "Pd", "Pd", "Pd", "Ir", "Pd", "Pd", "Pd", "Pd", "Pd", "Pd", "Pd", "Pd", "Pd", "Pd", "Pd", "Pd", "Pd", "Pd", "Pd", "Pd", "Pd", "Pd", "Pd", "Pd", "Pd", "Pd", "Pd", "Pd", "Pd", "Pd", "Pd", "Pd", "Pd", "Pd", "Pd", "Pd", "Pd", "Pd", "Pd", "Pd", "Pd", "Pd", "Pd", "Pd", "Pd", "Pd", "Pd", "Pd"], "cell": [[8.290332, -2.763444, 0.0], [2.763444, 8.290332, 0.0], [0.0, 0.0, 20.149965]], "positions": [[8.544342, 2.999608, 16.294234], [3.11299, 2.908467, 16.32171], [2.964023, 5.65115, 16.294234], [0.312481, 0.07083, 16.294234], [8.573577, 0.153497, 16.058274], [9.955299, 4.298663, 18.254933], [4.435013, 4.307658, 18.204808], [7.20085, 1.528617, 18.204808], [1.655973, 1.541821, 18.204808], [1.624437, 4.276596, 18.197739], [0.29463, 0.154986, 0.014071], [8.573577, 0.153497, 0.013246], [8.562192, 2.915452, 0.014071], [3.049381, 2.906861, -0.008438], [3.048178, 5.669, 0.014071], [1.636761, 1.543897, 1.977251], [1.656611, 4.262781, 1.969286], [9.955299, 4.298663, 1.91909], [4.437089, 4.326869, 1.977251], [7.220061, 1.526542, 1.977251], [3.11265, 2.924217, 3.882197], [2.97095, 5.663715, 3.879044], [5.81741, 2.850981, 3.882197], [8.573577, 0.153497, 4.121045], [8.556908, 2.992681, 3.879044], [8.25292, 2.02924, 13.957894], [2.180195, 3.245288, 13.96949], [9.955299, 4.298663, 14.201621], [6.676628, -0.17485, 13.96949], [0.603902, 1.041199, 13.957894], [1.953162, 5.157123, 12.060972], [4.148276, 3.439499, 12.059984], [6.332692, 1.815354, 12.059984], [8.573577, 0.153497, 11.996988], [8.050315, 4.010468, 12.060972], [6.626113, -0.121457, 10.09103], [0.556532, 0.973179, 10.092423], [8.300291, 2.097259, 10.092423], [2.230709, 3.191895, 10.09103], [9.955299, 4.298663, 10.09487], [8.573577, 0.153497, 8.186258], [2.524081, 1.251349, 8.123658], [1.949472, 5.159045, 8.125435], [4.144541, 3.43955, 8.123658], [6.332742, 1.819089, 8.123658], [2.166508, 3.243776, 6.223198], [9.955299, 4.298663, 5.978372], [6.690314, -0.173338, 6.223198], [0.608594, 1.030988, 6.220837], [8.248229, 2.03945, 6.220837], [3.055163, 0.219797, 16.32171], [8.656244, 5.70962, 16.294234], [5.743833, 0.161971, 16.32171], [5.801659, 2.850641, 16.32171], [5.810133, 5.680385, 16.058274], [4.428411, 1.535219, 18.2469], [7.232386, -1.206158, 18.197739], [4.450478, 7.021576, 18.197739], [7.169788, 4.339194, 18.197739], [4.421809, -1.237219, 18.204808], [5.800053, 2.91425, -0.008438], [5.810133, 5.680385, 0.013246], [3.056769, 0.156188, -0.008438], [8.572088, 5.69177, 0.014071], [5.807442, 0.163577, -0.008438], [7.155973, 4.307019, 1.969286], [4.419734, -1.256431, 1.977251], [4.428411, 1.535219, 1.927089], [7.200211, -1.192343, 1.969286], [4.464294, 7.053751, 1.969286], [8.649317, 5.697055, 3.879044], [5.744173, 0.146221, 3.882197], [0.299915, 0.077758, 3.879044], [5.810133, 5.680385, 4.121045], [3.039413, 0.219457, 3.882197], [2.718343, -0.712997, 13.96949], [7.685876, 6.001042, 13.957894], [4.428411, 1.535219, 14.204398], [3.934391, 5.359728, 13.957894], [6.13848, 3.783435, 13.96949], [4.708546, -0.369061, 12.059984], [6.90366, -2.086685, 12.060972], [3.569952, 7.350302, 12.060972], [5.810133, 5.680385, 11.996988], [2.524131, 1.255084, 12.059984], [3.866371, 5.407098, 10.092423], [6.085088, 3.732921, 10.09103], [2.771735, -0.662483, 10.09103], [7.753896, 5.953672, 10.092423], [4.428411, 1.535219, 10.090556], [5.810133, 5.680385, 8.186258], [8.052237, 4.014158, 8.125435], [4.712281, -0.369112, 8.123658], [6.907351, -2.088607, 8.125435], [3.568029, 7.346612, 8.125435], [7.696087, 6.005734, 6.220837], [4.428411, 1.535219, 5.982433], [3.92418, 5.355036, 6.220837], [6.136969, 3.797122, 6.223198], [2.719854, -0.726684, 6.223198]]}}, {"cell": "Σ5(100) twist boundary with one Ir", "site": "in place of one Pd, 0.1 Å from site 1, with like sites only 2.55 Å apart, 10 neighbours at 2.51–2.90 Å and the next at 3.63", "energy_from_the_grain_eV": -0.002, "k_mesh": [4, 4, 2], "energy_eV": -703528.5706219715, "stress_GPa": [[2.2953, -0.0452, 0.1883], [-0.0452, 2.2403, 0.0355], [0.1883, 0.0355, -0.2084]], "total_site_moment_bohr_magnetons": 0.0, "start_made_by": "relaxation in the learned potential PET-OMat", "start_angstrom": {"symbols": ["Pd", "Pd", "Pd", "Pd", "Pd", "Pd", "Pd", "Pd", "Pd", "Pd", "Pd", "Pd", "Pd", "Pd", "Pd", "Pd", "Pd", "Pd", "Pd", "Pd", "Pd", "Pd", "Pd", "Pd", "Pd", "Pd", "Pd", "Pd", "Pd", "Pd", "Pd", "Pd", "Pd", "Pd", "Pd", "Pd", "Pd", "Pd", "Pd", "Pd", "Pd", "Pd", "Pd", "Pd", "Pd", "Pd", "Pd", "Pd", "Pd", "Pd", "Pd", "Ir", "Pd", "Pd", "Pd", "Pd", "Pd", "Pd", "Pd", "Pd", "Pd", "Pd", "Pd", "Pd", "Pd", "Pd", "Pd", "Pd", "Pd", "Pd", "Pd", "Pd", "Pd", "Pd", "Pd", "Pd", "Pd", "Pd", "Pd", "Pd", "Pd", "Pd", "Pd", "Pd", "Pd", "Pd", "Pd", "Pd", "Pd", "Pd", "Pd", "Pd", "Pd", "Pd", "Pd", "Pd", "Pd", "Pd", "Pd", "Pd"], "cell": [[8.290332, -2.763444, 0.0], [2.763444, 8.290332, 0.0], [0.0, 0.0, 20.149965]], "positions": [[8.512363, 3.028998, 16.271241], [3.08308, 2.914826, 16.299216], [2.960716, 5.65144, 16.288298], [0.171944, 0.095271, 16.294534], [8.558999, 0.177526, 16.044985], [9.910358, 4.281953, 18.258645], [4.40632, 4.309718, 18.184265], [7.180356, 1.491933, 18.165791], [1.588489, 1.535846, 18.191102], [1.611295, 4.262202, 18.183485], [0.254374, 0.147516, 0.015318], [8.527106, 0.13149, -0.005612], [8.532922, 2.877957, 0.013982], [3.003073, 2.904276, 0.003126], [3.016576, 5.662535, -0.000559], [1.602734, 1.535136, 1.972759], [1.62473, 4.253767, 1.975175], [9.927867, 4.278644, 1.918079], [4.407794, 4.308858, 1.978681], [7.188361, 1.504226, 1.980709], [3.090496, 2.909787, 3.875312], [2.94982, 5.650693, 3.890778], [5.792681, 2.832474, 3.884434], [8.555985, 0.148603, 4.124173], [8.534182, 2.974848, 3.879432], [8.298123, 2.053038, 13.934894], [2.210917, 3.270185, 13.946029], [9.955622, 4.332778, 14.241353], [6.757853, -0.128079, 13.935015], [0.676416, 1.052397, 13.974554], [1.987882, 5.18707, 12.057089], [4.185832, 3.462646, 12.060924], [6.368522, 1.845861, 12.05275], [8.621944, 0.165221, 11.982553], [8.091367, 4.049311, 12.072373], [6.666305, -0.107487, 10.094651], [0.597881, 0.98095, 10.091491], [8.335063, 2.119845, 10.092856], [2.269311, 3.207903, 10.089885], [9.990998, 4.319049, 10.094137], [8.604817, 0.163774, 8.190547], [2.558389, 1.263735, 8.127466], [1.980999, 5.175362, 8.129781], [4.176774, 3.455815, 8.123969], [6.362375, 1.836829, 8.127884], [2.192086, 3.262616, 6.226403], [9.968212, 4.307367, 5.979588], [6.715237, -0.15473, 6.222831], [0.643411, 1.043745, 6.214168], [8.275992, 2.049109, 6.232233], [2.950066, 0.233957, 16.285112], [8.569127, 5.651925, 16.424958], [5.679771, 0.019337, 16.241847], [5.773322, 2.786616, 16.279654], [5.855212, 5.672936, 16.060604], [4.395236, 1.504899, 18.2387], [7.142166, -1.221411, 18.189731], [4.409537, 7.040223, 18.180901], [7.12424, 4.28558, 18.200214], [4.368719, -1.277069, 18.199559], [5.785292, 2.909857, -0.007093], [5.76212, 5.661816, 0.016832], [3.008514, 0.122834, -0.000909], [8.524171, 5.665918, 0.03108], [5.781402, 0.13761, 0.014938], [7.126913, 4.288589, 1.976685], [4.379333, -1.270101, 1.980019], [4.396536, 1.520096, 1.915286], [7.171871, -1.210811, 1.98107], [4.422396, 7.033569, 1.980464], [8.614865, 5.670502, 3.869497], [5.708058, 0.122273, 3.890902], [0.262885, 0.074334, 3.881495], [5.791828, 5.673906, 4.122377], [3.001223, 0.215885, 3.88054], [2.770646, -0.72477, 13.946528], [7.781498, 6.048191, 14.060798], [4.448814, 1.533426, 14.193358], [3.96352, 5.377604, 13.963502], [6.184405, 3.812569, 13.975614], [4.765418, -0.36875, 12.069679], [6.954369, -2.073872, 12.071001], [3.605245, 7.363883, 12.069483], [5.866708, 5.693462, 12.017387], [2.571795, 1.262008, 12.054214], [3.902879, 5.427, 10.096733], [6.119895, 3.757517, 10.096334], [2.815408, -0.655687, 10.099423], [7.795844, 5.969172, 10.093416], [4.467001, 1.550906, 10.093118], [5.841138, 5.69278, 8.188181], [8.081025, 4.031849, 8.125768], [4.748311, -0.355705, 8.128986], [6.941618, -2.074236, 8.120768], [3.600537, 7.361791, 8.125724], [7.719976, 6.025861, 6.221136], [4.440808, 1.543885, 5.982324], [3.950194, 5.371059, 6.223212], [6.167341, 3.807633, 6.214769], [2.750322, -0.716017, 6.23048]]}, "relaxed_by_dft_angstrom": {"symbols": ["Pd", "Pd", "Pd", "Pd", "Pd", "Pd", "Pd", "Pd", "Pd", "Pd", "Pd", "Pd", "Pd", "Pd", "Pd", "Pd", "Pd", "Pd", "Pd", "Pd", "Pd", "Pd", "Pd", "Pd", "Pd", "Pd", "Pd", "Pd", "Pd", "Pd", "Pd", "Pd", "Pd", "Pd", "Pd", "Pd", "Pd", "Pd", "Pd", "Pd", "Pd", "Pd", "Pd", "Pd", "Pd", "Pd", "Pd", "Pd", "Pd", "Pd", "Pd", "Ir", "Pd", "Pd", "Pd", "Pd", "Pd", "Pd", "Pd", "Pd", "Pd", "Pd", "Pd", "Pd", "Pd", "Pd", "Pd", "Pd", "Pd", "Pd", "Pd", "Pd", "Pd", "Pd", "Pd", "Pd", "Pd", "Pd", "Pd", "Pd", "Pd", "Pd", "Pd", "Pd", "Pd", "Pd", "Pd", "Pd", "Pd", "Pd", "Pd", "Pd", "Pd", "Pd", "Pd", "Pd", "Pd", "Pd", "Pd", "Pd"], "cell": [[8.290332, -2.763444, 0.0], [2.763444, 8.290332, 0.0], [0.0, 0.0, 20.149965]], "positions": [[8.514451, 3.022481, 16.274476], [3.081542, 2.915054, 16.301179], [2.959693, 5.652291, 16.288976], [0.164651, 0.102608, 16.293807], [8.568373, 0.182904, 16.044907], [9.909159, 4.284738, 18.257109], [4.402927, 4.314354, 18.186111], [7.183119, 1.496953, 18.173533], [1.589803, 1.536102, 18.194783], [1.61247, 4.262285, 18.188288], [0.254147, 0.146759, 0.015373], [8.52788, 0.12976, 0.000402], [8.531866, 2.881001, 0.015196], [3.00266, 2.906269, 0.004091], [3.014825, 5.663868, 0.002781], [1.603734, 1.531005, 1.973289], [1.621735, 4.252548, 1.976834], [9.927248, 4.278622, 1.920448], [4.406629, 4.311759, 1.977626], [7.187651, 1.506312, 1.98329], [3.089378, 2.906478, 3.87249], [2.948259, 5.647847, 3.892305], [5.789385, 2.839232, 3.883244], [8.561384, 0.147291, 4.123962], [8.531475, 2.974683, 3.880726], [8.292326, 2.056476, 13.935653], [2.209652, 3.272083, 13.947076], [9.961927, 4.322315, 14.234557], [6.749598, -0.132822, 13.941623], [0.680845, 1.047635, 13.974363], [1.985263, 5.186321, 12.054569], [4.182721, 3.462335, 12.059319], [6.362423, 1.841493, 12.054494], [8.618796, 0.165077, 11.988491], [8.08734, 4.042838, 12.066829], [6.667198, -0.109224, 10.094945], [0.598365, 0.980355, 10.092525], [8.331147, 2.116199, 10.091879], [2.266913, 3.208566, 10.09044], [9.990018, 4.316752, 10.092125], [8.606273, 0.162454, 8.188911], [2.558841, 1.263935, 8.128579], [1.979951, 5.174589, 8.128272], [4.17705, 3.456606, 8.122892], [6.361964, 1.835081, 8.126699], [2.194791, 3.261163, 6.225331], [9.96686, 4.306185, 5.979774], [6.715923, -0.156303, 6.221921], [0.645982, 1.041502, 6.215366], [8.278539, 2.046218, 6.232235], [2.94925, 0.234499, 16.286319], [8.567953, 5.655017, 16.401371], [5.689382, 0.047221, 16.254731], [5.774818, 2.796752, 16.284477], [5.851398, 5.672275, 16.061329], [4.393941, 1.511756, 18.242312], [7.143566, -1.218951, 18.188802], [4.407341, 7.042186, 18.176785], [7.126008, 4.288343, 18.200918], [4.371477, -1.273417, 18.194279], [5.785022, 2.913907, -0.004803], [5.762219, 5.66559, 0.012074], [3.008555, 0.123122, -4.6e-05], [8.524433, 5.669912, 0.031162], [5.78226, 0.138486, 0.014675], [7.125696, 4.292288, 1.97629], [4.379268, -1.268328, 1.9806], [4.398761, 1.521244, 1.914052], [7.172563, -1.211, 1.98346], [4.42249, 7.03266, 1.98397], [8.613438, 5.669415, 3.870796], [5.709782, 0.125459, 3.891523], [0.263251, 0.073958, 3.883929], [5.793931, 5.674814, 4.124829], [3.004795, 0.214497, 3.881828], [2.781623, -0.731762, 13.947177], [7.783029, 6.031277, 14.04689], [4.442892, 1.533001, 14.19573], [3.960402, 5.378323, 13.961101], [6.175454, 3.808773, 13.9733], [4.765145, -0.373636, 12.067952], [6.957066, -2.078418, 12.071372], [3.608721, 7.362624, 12.066939], [5.866278, 5.690205, 12.011759], [2.572176, 1.261075, 12.054066], [3.901394, 5.426553, 10.094468], [6.118867, 3.755778, 10.093723], [2.815716, -0.657678, 10.097121], [7.797352, 5.968416, 10.092629], [4.465926, 1.549925, 10.092317], [5.842743, 5.692506, 8.186375], [8.081137, 4.030676, 8.124574], [4.749418, -0.35604, 8.128991], [6.943747, -2.074843, 8.120389], [3.60108, 7.360833, 8.125025], [7.722207, 6.025015, 6.222743], [4.442018, 1.542504, 5.983499], [3.949578, 5.372472, 6.223531], [6.168735, 3.805625, 6.215643], [2.755012, -0.716283, 6.232099]]}}, {"cell": "Σ5(100) twist boundary with one Ir", "site": "in place of one Pd, 0.0 Å from site 2, 12 neighbours at 2.80–2.87 Å and the next at 3.89", "energy_from_the_grain_eV": 0.482, "k_mesh": [4, 4, 2], "energy_eV": -703528.0861310888, "stress_GPa": [[2.3589, 0.0, -0.0], [0.0, 2.3589, -0.0], [-0.0, -0.0, -0.1819]], "total_site_moment_bohr_magnetons": 0.0, "start_made_by": "relaxation in the learned potential PET-OMat", "start_angstrom": {"symbols": ["Pd", "Pd", "Pd", "Pd", "Pd", "Pd", "Pd", "Pd", "Pd", "Pd", "Pd", "Pd", "Pd", "Pd", "Pd", "Pd", "Pd", "Pd", "Pd", "Pd", "Pd", "Pd", "Pd", "Pd", "Pd", "Pd", "Pd", "Pd", "Pd", "Pd", "Pd", "Pd", "Pd", "Pd", "Pd", "Pd", "Pd", "Pd", "Pd", "Pd", "Pd", "Pd", "Pd", "Pd", "Pd", "Pd", "Pd", "Pd", "Pd", "Pd", "Pd", "Pd", "Pd", "Pd", "Pd", "Pd", "Pd", "Pd", "Pd", "Pd", "Pd", "Pd", "Pd", "Pd", "Pd", "Pd", "Pd", "Pd", "Pd", "Pd", "Pd", "Pd", "Pd", "Pd", "Pd", "Pd", "Pd", "Ir", "Pd", "Pd", "Pd", "Pd", "Pd", "Pd", "Pd", "Pd", "Pd", "Pd", "Pd", "Pd", "Pd", "Pd", "Pd", "Pd", "Pd", "Pd", "Pd", "Pd", "Pd", "Pd"], "cell": [[8.290332, -2.763444, 0.0], [2.763444, 8.290332, 0.0], [0.0, 0.0, 20.149965]], "positions": [[8.560557, 2.990701, 16.29674], [3.150193, 2.927481, 16.279229], [2.972929, 5.667365, 16.29674], [0.296266, 0.079737, 16.29674], [8.573577, 0.153497, 16.043575], [9.955299, 4.298663, 18.258583], [4.443527, 4.327152, 18.194457], [7.220345, 1.520103, 18.194457], [1.636478, 1.550335, 18.194457], [1.656684, 4.261178, 18.186145], [0.288197, 0.162947, 0.010292], [8.573577, 0.153497, 0.011775], [8.568626, 2.907491, 0.010292], [3.035014, 2.923307, 0.01576], [3.056138, 5.675433, 0.010292], [1.634813, 1.546775, 1.980794], [1.652195, 4.269588, 1.98065], [9.955299, 4.298663, 1.916621], [4.439967, 4.328818, 1.980794], [7.22201, 1.523663, 1.980794], [3.117685, 2.92803, 3.883189], [2.97502, 5.66955, 3.883302], [5.821222, 2.845946, 3.883189], [8.573577, 0.153497, 4.126057], [8.562743, 2.988611, 3.883302], [8.269227, 2.03143, 13.958997], [2.19221, 3.210996, 13.951746], [9.955299, 4.298663, 14.202341], [6.664613, -0.140558, 13.951746], [0.587596, 1.039008, 13.958997], [1.954649, 5.156731, 12.064596], [4.143349, 3.42858, 12.069451], [6.321772, 1.820282, 12.069451], [8.573577, 0.153497, 11.999816], [8.049923, 4.008982, 12.064596], [6.627892, -0.120091, 10.094902], [0.561991, 0.972854, 10.10292], [8.294831, 2.097584, 10.10292], [2.228931, 3.190528, 10.094902], [9.955299, 4.298663, 10.09765], [8.573577, 0.153497, 8.192487], [2.523698, 1.250622, 8.12598], [1.950994, 5.159353, 8.129577], [4.143814, 3.439932, 8.12598], [6.333125, 1.819816, 8.12598], [2.166838, 3.245516, 6.225063], [9.955299, 4.298663, 5.983572], [6.689985, -0.175078, 6.225063], [0.610096, 1.033705, 6.225036], [8.246727, 2.036733, 6.225036], [3.03615, 0.257001, 16.279229], [8.647338, 5.693405, 16.29674], [5.70663, 0.142958, 16.279229], [5.820673, 2.813438, 16.279229], [5.810133, 5.680385, 16.043575], [4.428411, 1.535219, 18.274124], [7.200139, -1.19074, 18.186145], [4.465897, 7.053823, 18.186145], [7.15437, 4.306947, 18.186145], [4.413296, -1.256714, 18.194457], [5.8165, 2.928617, 0.01576], [5.810133, 5.680385, 0.011775], [3.040323, 0.141821, 0.01576], [8.564128, 5.685337, 0.010292], [5.821808, 0.147131, 0.01576], [7.16278, 4.311435, 1.98065], [4.416856, -1.258379, 1.980794], [4.428411, 1.535219, 1.918546], [7.204628, -1.19915, 1.98065], [4.457487, 7.049335, 1.98065], [8.645247, 5.69122, 3.883302], [5.739138, 0.142409, 3.883189], [0.29408, 0.081827, 3.883302], [5.810133, 5.680385, 4.126057], [3.035601, 0.224493, 3.883189], [2.752635, -0.700983, 13.951746], [7.688067, 5.984736, 13.958997], [4.428411, 1.535219, 14.178386], [3.9322, 5.376034, 13.958997], [6.104188, 3.771421, 13.951746], [4.713474, -0.358142, 12.069451], [6.902174, -2.086293, 12.064596], [3.570344, 7.351788, 12.064596], [5.810133, 5.680385, 11.999816], [2.535051, 1.250156, 12.069451], [3.866046, 5.401639, 10.10292], [6.08372, 3.7347, 10.094902], [2.773102, -0.664262, 10.094902], [7.754221, 5.95913, 10.10292], [4.428411, 1.535219, 10.084574], [5.810133, 5.680385, 8.192487], [8.052546, 4.012636, 8.129577], [4.713009, -0.369494, 8.12598], [6.905829, -2.088915, 8.129577], [3.567721, 7.348134, 8.129577], [7.69337, 6.007236, 6.225036], [4.428411, 1.535219, 5.982053], [3.926897, 5.353534, 6.225036], [6.138709, 3.796793, 6.225063], [2.718114, -0.726355, 6.225063]]}, "relaxed_by_dft_angstrom": {"symbols": ["Pd", "Pd", "Pd", "Pd", "Pd", "Pd", "Pd", "Pd", "Pd", "Pd", "Pd", "Pd", "Pd", "Pd", "Pd", "Pd", "Pd", "Pd", "Pd", "Pd", "Pd", "Pd", "Pd", "Pd", "Pd", "Pd", "Pd", "Pd", "Pd", "Pd", "Pd", "Pd", "Pd", "Pd", "Pd", "Pd", "Pd", "Pd", "Pd", "Pd", "Pd", "Pd", "Pd", "Pd", "Pd", "Pd", "Pd", "Pd", "Pd", "Pd", "Pd", "Pd", "Pd", "Pd", "Pd", "Pd", "Pd", "Pd", "Pd", "Pd", "Pd", "Pd", "Pd", "Pd", "Pd", "Pd", "Pd", "Pd", "Pd", "Pd", "Pd", "Pd", "Pd", "Pd", "Pd", "Pd", "Pd", "Ir", "Pd", "Pd", "Pd", "Pd", "Pd", "Pd", "Pd", "Pd", "Pd", "Pd", "Pd", "Pd", "Pd", "Pd", "Pd", "Pd", "Pd", "Pd", "Pd", "Pd", "Pd", "Pd"], "cell": [[8.290332, -2.763444, 0.0], [2.763444, 8.290332, 0.0], [0.0, 0.0, 20.149965]], "positions": [[8.562351, 2.988976, 16.2962], [3.144765, 2.927539, 16.281568], [2.974654, 5.669158, 16.2962], [0.294472, 0.081462, 16.2962], [8.573577, 0.153497, 16.042387], [9.955299, 4.298663, 18.259981], [4.444048, 4.330111, 18.19423], [7.223303, 1.519582, 18.19423], [1.633519, 1.550856, 18.19423], [1.659548, 4.262511, 18.18763], [0.287825, 0.163227, 0.012533], [8.573577, 0.153497, 0.011955], [8.568997, 2.907211, 0.012533], [3.036013, 2.92323, 0.013913], [3.056419, 5.675805, 0.012533], [1.635363, 1.546893, 1.980569], [1.651564, 4.26912, 1.981195], [9.955299, 4.298663, 1.919231], [4.440086, 4.328267, 1.980569], [7.22146, 1.523545, 1.980569], [3.115523, 2.925857, 3.882312], [2.97547, 5.668238, 3.883344], [5.81905, 2.848107, 3.882312], [8.573577, 0.153497, 4.126784], [8.56143, 2.98816, 3.883344], [8.282326, 2.025876, 13.956215], [2.200913, 3.206996, 13.948284], [9.955299, 4.298663, 14.204107], [6.655909, -0.136558, 13.948284], [0.574497, 1.044562, 13.956215], [1.957449, 5.158448, 12.064281], [4.144245, 3.42952, 12.07021], [6.322712, 1.819385, 12.07021], [8.573577, 0.153497, 11.99822], [8.05164, 4.006181, 12.064281], [6.626111, -0.119677, 10.096356], [0.561918, 0.972991, 10.101411], [8.294905, 2.097447, 10.101411], [2.230711, 3.190116, 10.096356], [9.955299, 4.298663, 10.096922], [8.573577, 0.153497, 8.190944], [2.523161, 1.251071, 8.124626], [1.949564, 5.157801, 8.130308], [4.144263, 3.44047, 8.124626], [6.333662, 1.819367, 8.124626], [2.167161, 3.244208, 6.224633], [9.955299, 4.298663, 5.983877], [6.689662, -0.17377, 6.224633], [0.607813, 1.03152, 6.225756], [8.24901, 2.038918, 6.225756], [3.036091, 0.251572, 16.281568], [8.645613, 5.691612, 16.2962], [5.712058, 0.142899, 16.281568], [5.820731, 2.818866, 16.281568], [5.810133, 5.680385, 16.042387], [4.428411, 1.535219, 18.269033], [7.197275, -1.192073, 18.18763], [4.464563, 7.056687, 18.18763], [7.155704, 4.304083, 18.18763], [4.412774, -1.259673, 18.19423], [5.816423, 2.927617, 0.013913], [5.810133, 5.680385, 0.011955], [3.0404, 0.142821, 0.013913], [8.563847, 5.684965, 0.012533], [5.82081, 0.147208, 0.013913], [7.162312, 4.312067, 1.981195], [4.416737, -1.257829, 1.980569], [4.428411, 1.535219, 1.917907], [7.205259, -1.198682, 1.981195], [4.457954, 7.048703, 1.981195], [8.644797, 5.692532, 3.883344], [5.741299, 0.144581, 3.882312], [0.295392, 0.082278, 3.883344], [5.810133, 5.680385, 4.126784], [3.037773, 0.222331, 3.882312], [2.756635, -0.692279, 13.948284], [7.682512, 5.971637, 13.956215], [4.428411, 1.535219, 14.201242], [3.937755, 5.389133, 13.956215], [6.100188, 3.762717, 13.948284], [4.712577, -0.359081, 12.07021], [6.899373, -2.08801, 12.064281], [3.568626, 7.354589, 12.064281], [5.810133, 5.680385, 11.99822], [2.534111, 1.251053, 12.07021], [3.866183, 5.401713, 10.101411], [6.083308, 3.732919, 10.096356], [2.773515, -0.662481, 10.096356], [7.754083, 5.959058, 10.101411], [4.428411, 1.535219, 10.082809], [5.810133, 5.680385, 8.190944], [8.050994, 4.014066, 8.130308], [4.712559, -0.370032, 8.124626], [6.907259, -2.087363, 8.130308], [3.569273, 7.346704, 8.130308], [7.695555, 6.004953, 6.225756], [4.428411, 1.535219, 5.981188], [3.924712, 5.355818, 6.225756], [6.137401, 3.79647, 6.224633], [2.719422, -0.726032, 6.224633]]}}], "run_times": ["r²SCAN equation of state in the DFT code (1 atoms): 6 s on 16 vCPUs (AMD EPYC).", "vibrations with the learned potential PET-OMat (108 atoms): 68 s on 16 vCPUs (Intel Xeon).", "search for sites, and vibrations, with the learned potential PET-OMat, 4 runs (88 to 108 atoms): 125 to 296 s each on 16 vCPUs (AMD EPYC).", "r²SCAN relaxation, 15 runs (88 to 108 atoms): 31 to 738 s each on 16 vCPUs (AMD EPYC, Intel Xeon).", "search for the boundary's structure with the learned potential PET-OMat, 3 runs (88 to 100 atoms): 54 to 67 s each on 16 vCPUs (AMD EPYC, Intel Xeon)."]}